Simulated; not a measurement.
{"material": "Be on AlSb(110)", "family": "semiconductors under one contact", "design": {"semiconductor": "AlSb", "face": "(110)", "contact": "Be"}, "name": "Be on AlSb(110)", "semiconductor": "AlSb", "semiconductor_face": "(110)", "contact": "Be", "contact_structure": "hcp", "contact_space_group": "P6_3/mmc", "spin": "none, so any magnetic order is left out", "terminating_element": null, "segregated_element": null, "method": "Periodic cells of alternating semiconductor and contact, each with two interfaces and its own orientation of the contact, which takes the strain. The learned potential PET-MAD chose each cell's endings and arrangement. Our DFT code then relaxed all but the semiconductor's middle in r²SCAN (PAW, 480 eV). A barrier joins r²SCAN's Fermi level to the bulk's HSE06 band edges through the electrostatic potential in that middle, with spin–orbit coupling in the valence edge. It and the interface energy are means of the cell's two interfaces. The interface energy is against the bulk semiconductor and the strained contact, whose strain energy is the learned potential's, at the chemical potentials given, which are in the middle of any range that is left free, and against the pure element for any added atoms. That with no reservoir has each cell at the potentials that favour it least, of those that the two crystals allow. A relaxation has settled once its forces are under 0.12 eV/Å and the next step promises under 0.03 eV, or once they are under 0.35 eV/Å and two steps have gained under 0.03 eV.", "check_against_measurements": {"summary": "The calculated electron barriers were compared with 84 published values, for cleanly laid metals and a few silicides on 16 semiconductors, and their difference between two semiconductors under one contact was 0.42 eV off (root mean square), or 0.38 eV without two partly finished cases. Diamond, SiC, GaN and ZnO were then set aside, as their barriers had been 0.6 to 1.2 eV off in separate checks of changing the contact, and on the other eleven it was 0.30 eV off, against 0.58 eV for predicting none, with barriers that were 0.16 eV too low on average, and nearly 0.4 eV on ZnS, ZnTe and CdTe. The difference between two contacts on one III–V crystal was worse than predicting none, and so was that between two nitrides or other such compounds on Si or Ge. On Ge, counting a later comparison, six of the seven contacts that were calculated under 0.35 eV measure 0.49 to 0.60. The ordered alloys, InAs, GaSb, AlSb, AlP, BP, BAs, BeTe, CdSe, the polar faces of CdS, compound contacts on any of these but Si and Ge, hole barriers, interface energies and the effect of changing the face are unchecked.", "properties": {"electron barrier": {"bar": "missed, with an error in a change of 0.42 eV, against a bar of 0.40 and 1.50 for predicting no change, once two partly finished cases are counted", "least_change_taken_as_resolved": "0.45 eV"}}, "failed": {"a barrier's change between two contacts on one III–V crystal": "an error in a change of 0.22 eV, against a bar of 0.40 and 0.17 for predicting no change", "a barrier's change between two nitrides or other such compounds on Si or Ge": "an error in a change of 0.36 eV, against a bar of 0.40 and 0.26 for predicting no change"}}, "notes": ["every interface is clean and at 0 K; the search lets the outer 3 to 4 Å of each crystal mix, which for a reactive metal can take up most or all of the contact, as that may be only 11 Å thick", "the search is short and can miss the lowest arrangement, and the barriers have no image lowering or band bending", "the k-mesh is shifted to leave out the zone's centre, so states at a band's very edge aren't sampled; a negative barrier means that the Fermi level lies in the band, and its size is rough", "VASP supplied the band edges' small steps from the k-mesh to the true extrema, and the spin–orbit shift"], "electron_barrier_eV": 0.75, "hole_barrier_eV": 0.82, "hse06_band_gap_eV": 1.57, "interface_energy_J_per_m2": 1.68, "interface_energy_with_no_reservoir_J_per_m2": 1.68, "values_are": "means over the cells", "cells_without_a_result": 0, "barrier_standard_error_eV": 0.07, "barrier_standard_error_is": "from these cells' scatter", "chemical_potentials_against_the_elements_eV": {"Al": -0.27, "Sb": -0.27, "Be": 0.0}, "cells": [{"contact_face": "(0001)", "contact_strains_percent": [5.4, 1.8], "area_angstrom2": 81.0, "formula": "Al36Be136Sb36", "electron_barrier_eV": 0.6, "hole_barrier_eV": 0.97, "interface_energy_J_per_m2": 1.6, "k_mesh": [4, 2, 1], "largest_force_eV_per_angstrom": 0.06, "relaxation_settled": true, "thickest_mixed_layer_angstrom": 0.0, "contact_atoms": 136, "contact_atoms_over_3.6_angstrom_from_the_semiconductors": 102, "structure_from_the_learned_potential": {"lattice_angstrom": [[0.0, 6.18, 0.0], [-13.11, 0.0, 0.0], [5.485, -2.236, 40.823]], "species": ["Be", "Be", "Be", "Be", "Be", "Be", "Be", "Be", "Be", "Be", "Be", "Be", "Be", "Be", "Be", "Be", "Be", "Be", "Be", "Be", "Be", "Be", "Be", "Be", "Be", "Be", "Be", "Be", "Be", "Be", "Be", "Be", "Be", "Be", "Al", "Al", "Al", "Sb", "Sb", "Sb", "Sb", "Sb", "Al", "Sb", "Al", "Al", "Sb", "Al", "Sb", "Al", "Al", "Sb", "Al", "Al", "Al", "Sb", "Sb", "Sb", "Al", "Al", "Al", "Sb", "Sb", "Sb", "Al", "Al", "Al", "Sb", "Sb", "Sb", "Al", "Al", "Al", "Sb", "Sb", "Sb", "Al", "Al", "Al", "Sb", "Sb", "Sb", "Al", "Al", "Al", "Sb", "Sb", "Sb", "Sb", "Al", "Al", "Sb", "Al", "Sb", "Al", "Al", "Sb", "Al", "Sb", "Sb", "Sb", "Sb", "Sb", "Al", "Al", "Al", "Be", "Be", "Be", "Be", "Be", "Be", "Be", "Be", "Be", "Be", "Be", "Be", "Be", "Be", "Be", "Be", "Be", "Be", "Be", "Be", "Be", "Be", "Be", "Be", "Be", "Be", "Be", "Be", "Be", "Be", "Be", "Be", "Be", "Be", "Be", "Be", "Be", "Be", "Be", "Be", "Be", "Be", "Be", "Be", "Be", "Be", "Be", "Be", "Be", "Be", "Be", "Be", "Be", "Be", "Be", "Be", "Be", "Be", "Be", "Be", "Be", "Be", "Be", "Be", "Be", "Be", "Be", "Be", "Be", "Be", "Be", "Be", "Be", "Be", "Be", "Be", "Be", "Be", "Be", "Be", "Be", "Be", "Be", "Be", "Be", "Be", "Be", "Be", "Be", "Be", "Be", "Be", "Be", "Be", "Be", "Be", "Be", "Be", "Be", "Be", "Be", "Be"], "cartesian_positions_angstrom": [[-12.664, 4.846, -16.015], [-4.187, 5.577, -16.012], [-8.818, 0.112, -16.003], [-1.871, 5.232, -15.999], [-8.038, 4.147, -15.99], [-0.328, 0.862, -15.984], [-10.343, 4.473, -15.97], [-1.104, 3.068, -15.959], [-7.259, 1.966, -15.95], [-5.72, 3.786, -15.951], [-6.503, 5.952, -15.952], [-2.637, 1.243, -15.945], [-11.882, 2.675, -15.945], [-9.589, 2.301, -15.939], [-11.128, 0.472, -15.936], [-3.394, 3.438, -15.933], [-4.942, 1.597, -15.925], [-0.585, 5.653, -14.296], [-8.296, 2.849, -14.211], [-5.248, 0.238, -14.225], [-2.941, 6.029, -14.214], [-9.07, 4.952, -14.197], [-11.445, 5.289, -14.2], [-12.925, 3.564, -14.191], [-6.796, 4.626, -14.183], [-7.558, 0.61, -14.182], [-1.306, 1.766, -14.176], [-9.836, 0.951, -14.171], [-12.17, 1.328, -14.161], [-2.116, 3.938, -14.153], [-4.448, 4.306, -14.143], [-5.977, 2.494, -14.129], [-3.632, 2.13, -14.113], [-10.623, 3.149, -14.079], [-13.088, 6.148, -12.096], [-8.756, 6.09, -12.082], [-4.318, 5.872, -12.031], [-6.462, 1.408, -11.933], [-10.915, 1.637, -11.926], [-2.281, 1.47, -11.896], [-0.008, 4.662, -9.868], [-8.725, 4.643, -9.85], [-6.574, 3.078, -9.808], [-4.375, 4.549, -9.764], [-2.17, 3.105, -9.774], [-10.93, 3.188, -9.745], [-10.925, 1.537, -7.656], [0.002, 6.172, -7.645], [-6.563, 1.532, -7.647], [-8.738, 6.182, -7.639], [-4.372, 6.188, -7.633], [-2.171, 1.525, -7.639], [-10.925, 3.09, -5.463], [-6.555, 3.09, -5.463], [-2.185, 3.09, -5.463], [-13.11, 4.635, -5.463], [-8.74, 4.635, -5.463], [-4.37, 4.635, -5.463], [-8.74, 0.0, -3.278], [-4.37, 0.0, -3.278], [-13.11, 0.0, -3.278], [-10.925, 1.545, -3.278], [-6.555, 1.545, -3.278], [-2.185, 1.545, -3.278], [-6.555, 3.09, -1.092], [-2.185, 3.09, -1.092], [-10.925, 3.09, -1.092], [-8.74, 4.635, -1.092], [-4.37, 4.635, -1.092], [0.0, 4.635, -1.092], [-4.37, 0.0, 1.092], [-13.11, 0.0, 1.092], [-8.74, 0.0, 1.092], [-6.555, 1.545, 1.092], [-2.185, 1.545, 1.092], [-10.925, 1.545, 1.092], [-2.185, 3.09, 3.278], [-10.925, 3.09, 3.278], [-6.555, 3.09, 3.278], [-4.37, 4.635, 3.278], [0.0, 4.635, 3.278], [-8.74, 4.635, 3.278], [-13.11, 0.0, 5.463], [-8.74, 0.0, 5.463], [-4.37, 0.0, 5.463], [-2.185, 1.545, 5.463], [-10.925, 1.545, 5.463], [-6.555, 1.545, 5.463], [-8.732, 4.613, 7.63], [-10.943, 3.106, 7.622], [-6.553, 3.089, 7.638], [-0.023, 4.625, 7.657], [-2.19, 3.08, 7.647], [-4.37, 4.629, 7.664], [-8.731, 0.043, 9.736], [-4.393, 0.101, 9.752], [-10.947, 1.462, 9.743], [-0.017, 6.148, 9.836], [-2.176, 1.534, 9.862], [-6.569, 1.594, 9.867], [-8.852, 4.619, 11.86], [-4.384, 4.753, 11.956], [-13.002, 4.435, 11.96], [-10.822, 2.762, 12.019], [-6.579, 3.094, 12.092], [-2.237, 2.981, 12.095], [-4.094, 0.124, 14.092], [-10.217, 5.224, 14.108], [-12.58, 5.636, 14.12], [-11.021, 1.245, 14.128], [-7.922, 4.839, 14.156], [-3.295, 4.052, 14.16], [-5.687, 4.42, 14.167], [-1.075, 3.709, 14.168], [-6.418, 0.482, 14.163], [-9.529, 2.966, 14.17], [-4.913, 2.226, 14.172], [-11.827, 3.361, 14.18], [-1.767, 5.956, 14.181], [-8.711, 0.872, 14.18], [-0.27, 1.552, 14.186], [-2.559, 1.885, 14.197], [-7.188, 2.571, 14.281], [-11.306, 6.056, 15.922], [-10.541, 3.875, 15.928], [-2.06, 4.592, 15.936], [-8.995, 5.686, 15.937], [-8.24, 3.483, 15.945], [-6.678, 5.304, 15.945], [-5.154, 0.92, 15.945], [-0.519, 0.222, 15.946], [-12.861, 4.235, 15.948], [-4.373, 4.94, 15.952], [-2.838, 0.577, 15.957], [-3.611, 2.748, 15.957], [-12.079, 2.043, 15.956], [-9.79, 1.679, 15.972], [-1.296, 2.391, 15.975], [-5.904, 3.102, 15.985], [-7.443, 1.295, 15.99], [-10.268, 5.188, 17.719], [-9.496, 3.006, 17.732], [-8.729, 0.818, 17.74], [-12.579, 5.549, 17.733], [-11.806, 3.368, 17.725], [-11.04, 1.186, 17.746], [-1.78, 5.906, 17.733], [-1.008, 3.726, 17.731], [-0.238, 1.543, 17.74], [-4.097, 0.077, 17.737], [-3.325, 4.077, 17.727], [-2.553, 1.899, 17.757], [-6.408, 0.448, 17.742], [-5.638, 4.441, 17.736], [-4.865, 2.256, 17.743], [-7.957, 4.815, 17.73], [-7.182, 2.63, 17.754], [-10.542, 3.855, 19.506], [-9.77, 1.672, 19.518], [-9.001, 5.668, 19.513], [-12.856, 4.218, 19.513], [-12.084, 2.039, 19.515], [-11.315, 6.036, 19.512], [-2.059, 4.574, 19.51], [-1.286, 2.398, 19.521], [-0.516, 0.216, 19.518], [-4.373, 4.932, 19.517], [-3.6, 2.756, 19.514], [-2.832, 0.572, 19.519], [-6.688, 5.297, 19.513], [-5.914, 3.116, 19.52], [-5.143, 0.933, 19.517], [-8.229, 3.486, 19.509], [-7.458, 1.3, 19.522], [-10.267, 5.18, 21.294], [-9.495, 2.996, 21.289], [-8.726, 0.812, 21.294], [-12.578, 5.542, 21.303], [-11.807, 3.362, 21.287], [-11.039, 1.178, 21.298], [-1.78, 5.901, 21.296], [-1.008, 3.724, 21.299], [-0.24, 1.54, 21.296], [-4.096, 0.077, 21.301], [-3.321, 4.08, 21.292], [-2.552, 1.898, 21.292], [-6.411, 0.443, 21.298], [-5.638, 4.443, 21.3], [-4.867, 2.255, 21.295], [-7.954, 4.811, 21.294], [-7.183, 2.626, 21.286], [-10.539, 3.859, 23.069], [-9.775, 1.666, 23.072], [-9.003, 5.665, 23.077], [-12.856, 4.218, 23.079], [-12.083, 2.03, 23.063], [-11.315, 6.036, 23.09], [-2.056, 4.576, 23.079], [-1.286, 2.393, 23.074], [-0.516, 0.215, 23.082], [-4.378, 4.927, 23.083], [-3.6, 2.746, 23.05], [-2.834, 0.571, 23.08], [-6.684, 5.292, 23.08], [-5.91, 3.112, 23.066], [-5.146, 0.925, 23.08], [-8.224, 3.48, 23.051], [-7.457, 1.293, 23.069]]}, "structure_relaxed_in_r2scan": {"lattice_angstrom": [[0.0, 6.18, 0.0], [-13.11, 0.0, 0.0], [5.482, -2.23, 40.774]], "species": ["Be", "Be", "Be", "Be", "Be", "Be", "Be", "Be", "Be", "Be", "Be", "Be", "Be", "Be", "Be", "Be", "Be", "Be", "Be", "Be", "Be", "Be", "Be", "Be", "Be", "Be", "Be", "Be", "Be", "Be", "Be", "Be", "Be", "Be", "Al", "Al", "Al", "Sb", "Sb", "Sb", "Sb", "Sb", "Al", "Sb", "Al", "Al", "Sb", "Al", "Sb", "Al", "Al", "Sb", "Al", "Al", "Al", "Sb", "Sb", "Sb", "Al", "Al", "Al", "Sb", "Sb", "Sb", "Al", "Al", "Al", "Sb", "Sb", "Sb", "Al", "Al", "Al", "Sb", "Sb", "Sb", "Al", "Al", "Al", "Sb", "Sb", "Sb", "Al", "Al", "Al", "Sb", "Sb", "Sb", "Sb", "Al", "Al", "Sb", "Al", "Sb", "Al", "Al", "Sb", "Al", "Sb", "Sb", "Sb", "Sb", "Sb", "Al", "Al", "Al", "Be", "Be", "Be", "Be", "Be", "Be", "Be", "Be", "Be", "Be", "Be", "Be", "Be", "Be", "Be", "Be", "Be", "Be", "Be", "Be", "Be", "Be", "Be", "Be", "Be", "Be", "Be", "Be", "Be", "Be", "Be", "Be", "Be", "Be", "Be", "Be", "Be", "Be", "Be", "Be", "Be", "Be", "Be", "Be", "Be", "Be", "Be", "Be", "Be", "Be", "Be", "Be", "Be", "Be", "Be", "Be", "Be", "Be", "Be", "Be", "Be", "Be", "Be", "Be", "Be", "Be", "Be", "Be", "Be", "Be", "Be", "Be", "Be", "Be", "Be", "Be", "Be", "Be", "Be", "Be", "Be", "Be", "Be", "Be", "Be", "Be", "Be", "Be", "Be", "Be", "Be", "Be", "Be", "Be", "Be", "Be", "Be", "Be", "Be", "Be", "Be", "Be"], "cartesian_positions_angstrom": [[-12.648, 4.83, -15.99], [-4.168, 5.578, -15.98], [-8.808, 0.104, -15.995], [-1.861, 5.22, -15.987], [-8.026, 4.146, -15.972], [-0.313, 0.84, -15.986], [-10.329, 4.469, -15.964], [-1.094, 3.054, -15.94], [-7.245, 1.955, -15.934], [-5.706, 3.788, -15.935], [-6.495, 5.939, -15.942], [-2.617, 1.241, -15.933], [-11.876, 2.66, -15.931], [-9.572, 2.294, -15.926], [-11.116, 0.467, -15.93], [-3.387, 3.442, -15.92], [-4.923, 1.59, -15.909], [-0.581, 5.658, -14.286], [-8.297, 2.866, -14.214], [-5.272, 0.257, -14.211], [-2.929, 6.04, -14.208], [-9.095, 4.963, -14.186], [-11.437, 5.293, -14.183], [-12.934, 3.563, -14.19], [-6.804, 4.628, -14.165], [-7.578, 0.608, -14.19], [-1.298, 1.735, -14.146], [-9.845, 0.953, -14.182], [-12.176, 1.331, -14.166], [-2.11, 3.943, -14.145], [-4.466, 4.321, -14.114], [-5.973, 2.498, -14.105], [-3.643, 2.145, -14.121], [-10.614, 3.159, -14.075], [-13.126, 6.252, -12.114], [-8.772, 6.069, -12.104], [-4.31, 5.828, -12.042], [-6.457, 1.336, -11.903], [-10.893, 1.603, -11.876], [-2.332, 1.466, -11.834], [-0.014, 4.693, -9.893], [-8.718, 4.641, -9.845], [-6.576, 3.062, -9.822], [-4.388, 4.544, -9.742], [-2.169, 3.132, -9.762], [-10.933, 3.212, -9.758], [-10.93, 1.55, -7.657], [0.004, 6.174, -7.665], [-6.568, 1.534, -7.637], [-8.743, 6.182, -7.657], [-4.378, 6.194, -7.646], [-2.172, 1.53, -7.632], [-10.925, 3.09, -5.463], [-6.555, 3.09, -5.463], [-2.185, 3.09, -5.463], [-13.11, 4.635, -5.463], [-8.74, 4.635, -5.463], [-4.37, 4.635, -5.463], [-8.74, 0.0, -3.278], [-4.37, 0.0, -3.278], [-13.11, 0.0, -3.278], [-10.925, 1.545, -3.278], [-6.555, 1.545, -3.278], [-2.185, 1.545, -3.278], [-6.555, 3.09, -1.092], [-2.185, 3.09, -1.092], [-10.925, 3.09, -1.092], [-8.74, 4.635, -1.092], [-4.37, 4.635, -1.092], [0.0, 4.635, -1.092], [-4.37, 0.0, 1.092], [-13.11, 0.0, 1.092], [-8.74, 0.0, 1.092], [-6.555, 1.545, 1.092], [-2.185, 1.545, 1.092], [-10.925, 1.545, 1.092], [-2.185, 3.09, 3.278], [-10.925, 3.09, 3.278], [-6.555, 3.09, 3.278], [-4.37, 4.635, 3.278], [0.0, 4.635, 3.278], [-8.74, 4.635, 3.278], [-13.11, 0.0, 5.463], [-8.74, 0.0, 5.463], [-4.37, 0.0, 5.463], [-2.185, 1.545, 5.463], [-10.925, 1.545, 5.463], [-6.555, 1.545, 5.463], [-8.741, 4.626, 7.634], [-10.947, 3.106, 7.649], [-6.56, 3.095, 7.659], [-0.026, 4.63, 7.643], [-2.195, 3.088, 7.661], [-4.379, 4.642, 7.659], [-8.747, 0.063, 9.756], [-4.402, 0.124, 9.761], [-10.973, 1.463, 9.752], [-0.044, 6.149, 9.84], [-2.187, 1.555, 9.858], [-6.584, 1.614, 9.882], [-8.89, 4.561, 11.81], [-4.376, 4.726, 11.905], [-13.028, 4.422, 11.917], [-10.873, 2.754, 12.051], [-6.588, 3.158, 12.111], [-2.254, 3.0, 12.11], [-4.077, 0.097, 14.096], [-10.212, 5.198, 14.112], [-12.564, 5.608, 14.114], [-11.028, 1.236, 14.123], [-7.902, 4.798, 14.146], [-3.285, 4.037, 14.192], [-5.677, 4.409, 14.19], [-1.062, 3.704, 14.188], [-6.407, 0.465, 14.182], [-9.513, 2.956, 14.188], [-4.887, 2.205, 14.192], [-11.821, 3.349, 14.225], [-1.753, 5.946, 14.184], [-8.678, 0.855, 14.206], [-0.252, 1.535, 14.199], [-2.561, 1.872, 14.184], [-7.166, 2.565, 14.28], [-11.305, 6.058, 15.928], [-10.541, 3.867, 15.945], [-2.067, 4.6, 15.948], [-8.996, 5.682, 15.931], [-8.241, 3.49, 15.952], [-6.674, 5.311, 15.959], [-5.155, 0.92, 15.958], [-0.522, 0.225, 15.947], [-12.875, 4.235, 15.95], [-4.385, 4.933, 15.948], [-2.845, 0.584, 15.956], [-3.61, 2.744, 15.968], [-12.076, 2.038, 15.969], [-9.788, 1.683, 15.972], [-1.305, 2.396, 15.979], [-5.908, 3.106, 16.003], [-7.441, 1.3, 15.997], [-10.259, 5.173, 17.709], [-9.492, 2.994, 17.728], [-8.716, 0.808, 17.732], [-12.574, 5.545, 17.718], [-11.798, 3.356, 17.718], [-11.031, 1.178, 17.732], [-1.769, 5.9, 17.726], [-1.008, 3.717, 17.728], [-0.235, 1.534, 17.735], [-4.087, 0.071, 17.724], [-3.317, 4.064, 17.721], [-2.547, 1.887, 17.742], [-6.401, 0.445, 17.738], [-5.635, 4.434, 17.735], [-4.862, 2.247, 17.739], [-7.95, 4.802, 17.718], [-7.176, 2.617, 17.746], [-10.543, 3.86, 19.498], [-9.778, 1.678, 19.508], [-9.005, 5.674, 19.501], [-12.858, 4.227, 19.507], [-12.083, 2.046, 19.507], [-11.316, 6.045, 19.501], [-2.057, 4.583, 19.5], [-1.292, 2.404, 19.51], [-0.519, 0.222, 19.506], [-4.378, 4.94, 19.51], [-3.6, 2.761, 19.507], [-2.831, 0.584, 19.51], [-6.689, 5.305, 19.5], [-5.918, 3.123, 19.513], [-5.146, 0.94, 19.509], [-8.23, 3.492, 19.499], [-7.46, 1.312, 19.515], [-10.259, 5.174, 21.275], [-9.488, 2.988, 21.274], [-8.718, 0.805, 21.28], [-12.571, 5.533, 21.289], [-11.796, 3.353, 21.272], [-11.03, 1.178, 21.286], [-1.77, 5.898, 21.282], [-0.999, 3.715, 21.285], [-0.23, 1.534, 21.284], [-4.087, 0.071, 21.285], [-3.313, 4.068, 21.273], [-2.544, 1.895, 21.281], [-6.401, 0.439, 21.282], [-5.63, 4.435, 21.284], [-4.858, 2.251, 21.277], [-7.948, 4.799, 21.275], [-7.173, 2.62, 21.276], [-10.54, 3.866, 23.049], [-9.772, 1.674, 23.055], [-9.0, 5.674, 23.062], [-12.856, 4.228, 23.065], [-12.085, 2.05, 23.054], [-11.314, 6.052, 23.073], [-2.054, 4.582, 23.055], [-1.287, 2.403, 23.052], [-0.513, 0.226, 23.072], [-4.379, 4.937, 23.064], [-3.6, 2.756, 23.039], [-2.83, 0.584, 23.062], [-6.684, 5.3, 23.052], [-5.915, 3.123, 23.047], [-5.145, 0.936, 23.065], [-8.223, 3.483, 23.032], [-7.461, 1.307, 23.051]]}}, {"contact_face": "(10-10)", "contact_strains_percent": [-1.3, -3.1], "area_angstrom2": 108.0, "formula": "Al52Be196Sb52", "electron_barrier_eV": 0.89, "hole_barrier_eV": 0.68, "interface_energy_J_per_m2": 1.85, "k_mesh": [4, 2, 1], "largest_force_eV_per_angstrom": 0.054, "relaxation_settled": true, "thickest_mixed_layer_angstrom": 0.0, "contact_atoms": 196, "contact_atoms_over_3.6_angstrom_from_the_semiconductors": 144, "structure_from_the_learned_potential": {"lattice_angstrom": [[4.37, 6.18, 0.0], [-13.11, 6.18, 0.0], [2.161, 3.086, 42.646]], "species": ["Be", "Be", "Be", "Be", "Be", "Be", "Be", "Be", "Be", "Be", "Be", "Be", "Be", "Be", "Be", "Be", "Be", "Be", "Be", "Be", "Be", "Be", "Be", "Be", "Be", "Be", "Be", "Be", "Be", "Be", "Be", "Be", "Be", "Be", "Be", "Be", "Be", "Be", "Be", "Be", "Be", "Be", "Be", "Be", "Be", "Be", "Be", "Be", "Be", "Be", "Be", "Be", "Be", "Be", "Be", "Be", "Al", "Al", "Sb", "Al", "Al", "Sb", "Sb", "Sb", "Sb", "Sb", "Sb", "Sb", "Al", "Al", "Al", "Al", "Al", "Al", "Sb", "Al", "Al", "Sb", "Sb", "Sb", "Al", "Al", "Al", "Al", "Sb", "Sb", "Sb", "Sb", "Al", "Al", "Al", "Al", "Sb", "Sb", "Sb", "Sb", "Al", "Al", "Al", "Al", "Sb", "Sb", "Sb", "Sb", "Al", "Al", "Al", "Al", "Sb", "Sb", "Sb", "Sb", "Al", "Al", "Al", "Al", "Sb", "Sb", "Sb", "Sb", "Al", "Al", "Al", "Al", "Sb", "Sb", "Sb", "Sb", "Al", "Al", "Sb", "Al", "Sb", "Al", "Sb", "Sb", "Sb", "Sb", "Sb", "Al", "Al", "Al", "Al", "Sb", "Al", "Al", "Al", "Sb", "Al", "Sb", "Sb", "Sb", "Sb", "Sb", "Sb", "Al", "Al", "Sb", "Al", "Al", "Be", "Be", "Be", "Be", "Be", "Be", "Be", "Be", "Be", "Be", "Be", "Be", "Be", "Be", "Be", "Be", "Be", "Be", "Be", "Be", "Be", "Be", "Be", "Be", "Be", "Be", "Be", "Be", "Be", "Be", "Be", "Be", "Be", "Be", "Be", "Be", "Be", "Be", "Be", "Be", "Be", "Be", "Be", "Be", "Be", "Be", "Be", "Be", "Be", "Be", "Be", "Be", "Be", "Be", "Be", "Be", "Be", "Be", "Be", "Be", "Be", "Be", "Be", "Be", "Be", "Be", "Be", "Be", "Be", "Be", "Be", "Be", "Be", "Be", "Be", "Be", "Be", "Be", "Be", "Be", "Be", "Be", "Be", "Be", "Be", "Be", "Be", "Be", "Be", "Be", "Be", "Be", "Be", "Be", "Be", "Be", "Be", "Be", "Be", "Be", "Be", "Be", "Be", "Be", "Be", "Be", "Be", "Be", "Be", "Be", "Be", "Be", "Be", "Be", "Be", "Be", "Be", "Be", "Be", "Be", "Be", "Be", "Be", "Be", "Be", "Be", "Be", "Be", "Be", "Be", "Be", "Be", "Be", "Be", "Be", "Be", "Be", "Be", "Be", "Be"], "cartesian_positions_angstrom": [[-11.256, 5.345, -16.664], [-7.52, 7.124, -16.638], [-10.95, 7.569, -16.647], [-3.768, 8.885, -16.626], [2.483, 3.598, -16.637], [2.797, 5.807, -16.638], [-7.211, 9.318, -16.63], [-4.078, 6.695, -16.611], [-4.701, 2.28, -16.611], [-1.264, 1.854, -16.622], [-0.63, 6.26, -16.604], [-0.954, 4.04, -16.599], [-4.386, 4.466, -16.579], [-7.836, 4.904, -16.584], [-8.76, 10.652, -16.02], [0.3, 0.511, -16.009], [-9.407, 6.242, -15.992], [0.923, 4.912, -15.961], [-5.953, 5.796, -15.949], [-5.333, 10.204, -15.951], [-2.506, 5.372, -15.925], [0.613, 2.727, -15.935], [-9.084, 8.43, -15.936], [-2.822, 3.162, -15.911], [-5.654, 8.012, -15.916], [1.243, 7.124, -15.915], [-2.204, 7.566, -15.904], [-6.275, 3.595, -15.88], [-11.105, 6.426, -14.752], [-7.693, 6.028, -14.711], [2.643, 4.71, -14.706], [-3.931, 7.817, -14.679], [-7.055, 10.421, -14.682], [-0.474, 7.354, -14.657], [-1.392, 0.738, -14.654], [-10.781, 8.698, -14.657], [-1.082, 2.954, -14.643], [-4.235, 5.583, -14.622], [-7.396, 8.239, -14.638], [-4.547, 3.37, -14.615], [-8.006, 3.815, -14.56], [-0.771, 5.139, -14.546], [-8.595, 11.734, -14.199], [-9.584, 5.159, -14.054], [0.454, 1.576, -14.026], [-5.802, 6.894, -14.013], [-8.918, 9.613, -14.014], [-2.965, 2.078, -13.992], [1.127, 6.043, -13.983], [-2.67, 4.274, -13.961], [-6.107, 4.736, -13.934], [-9.276, 7.315, -13.929], [-2.052, 8.673, -13.926], [-2.372, 6.454, -13.924], [-5.528, 9.099, -13.915], [0.807, 3.813, -13.881], [-7.893, 5.825, -12.371], [-4.296, 5.957, -12.21], [-10.997, 8.04, -12.18], [-0.316, 5.777, -12.098], [4.236, 6.252, -12.039], [-6.245, 7.87, -11.801], [-2.494, 1.253, -11.778], [-2.182, 7.637, -11.733], [-8.656, 4.773, -9.937], [-4.397, 4.59, -9.88], [-8.672, 10.885, -9.859], [-0.14, 4.432, -9.819], [2.217, 3.207, -9.816], [-2.343, 2.938, -9.731], [-6.451, 9.434, -9.707], [-6.597, 3.123, -9.681], [-0.048, 6.096, -7.681], [-4.37, 6.15, -7.679], [-10.891, 7.746, -7.688], [-8.697, 6.216, -7.662], [-8.712, 12.376, -7.634], [-6.51, 7.752, -7.638], [-2.191, 7.68, -7.595], [-2.228, 1.439, -7.573], [-6.555, 9.27, -5.463], [-6.555, 3.09, -5.463], [-10.925, 9.27, -5.463], [-2.185, 3.09, -5.463], [-8.74, 4.635, -5.463], [-4.37, 4.635, -5.463], [-8.74, 10.816, -5.463], [0.0, 4.635, -5.463], [-8.74, 6.18, -3.278], [-4.37, 6.18, -3.278], [0.0, 0.0, -3.278], [0.0, 6.18, -3.278], [-6.555, 7.725, -3.278], [-2.185, 7.725, -3.278], [-10.925, 7.725, -3.278], [-2.185, 1.545, -3.278], [-6.555, 9.27, -1.092], [-6.555, 3.09, -1.092], [-10.925, 9.27, -1.092], [-2.185, 3.09, -1.092], [-8.74, 4.635, -1.092], [-4.37, 4.635, -1.092], [-8.74, 10.816, -1.092], [0.0, 4.635, -1.092], [-8.74, 6.18, 1.092], [-4.37, 6.18, 1.092], [0.0, 0.0, 1.092], [0.0, 6.18, 1.092], [-6.555, 7.725, 1.092], [-2.185, 7.725, 1.092], [-10.925, 7.725, 1.092], [-2.185, 1.545, 1.092], [-6.555, 9.27, 3.278], [-6.555, 3.09, 3.278], [2.185, 3.09, 3.278], [-2.185, 3.09, 3.278], [-8.74, 4.635, 3.278], [-4.37, 4.635, 3.278], [-8.74, 10.816, 3.278], [0.0, 4.635, 3.278], [-8.74, 6.18, 5.463], [-4.37, 6.18, 5.463], [0.0, 0.0, 5.463], [0.0, 6.18, 5.463], [-6.555, 7.725, 5.463], [-2.185, 7.725, 5.463], [-10.925, 7.725, 5.463], [-2.185, 1.545, 5.463], [-6.531, 9.312, 7.604], [-2.198, 9.288, 7.614], [-0.026, 4.586, 7.639], [-2.228, 3.071, 7.631], [-8.732, 10.82, 7.655], [-10.921, 9.266, 7.654], [-4.386, 4.646, 7.675], [-8.725, 4.687, 7.699], [-2.254, 1.425, 9.747], [-2.196, 7.691, 9.755], [-6.509, 7.796, 9.801], [-13.096, 6.203, 9.825], [-0.072, 6.076, 9.843], [-4.382, 6.176, 9.879], [-8.689, 6.259, 9.891], [-10.903, 7.754, 9.886], [-2.236, 9.304, 11.851], [-6.461, 9.453, 11.886], [-2.368, 2.932, 11.901], [-0.168, 4.431, 12.0], [2.196, 3.224, 12.001], [-8.687, 10.893, 12.053], [-4.413, 4.594, 12.065], [-8.658, 4.778, 12.138], [-2.199, 7.64, 13.915], [-2.528, 1.252, 13.96], [-6.241, 7.881, 13.98], [4.2, 6.257, 14.236], [-0.346, 5.767, 14.285], [-11.018, 8.062, 14.375], [-4.309, 5.953, 14.397], [-7.902, 5.851, 14.562], [0.788, 3.808, 16.06], [-5.544, 9.098, 16.097], [-2.39, 6.45, 16.104], [-9.296, 7.314, 16.122], [-2.069, 8.672, 16.11], [-6.125, 4.733, 16.119], [-2.689, 4.27, 16.142], [1.109, 6.04, 16.163], [-2.985, 2.076, 16.174], [-8.937, 9.607, 16.195], [-5.823, 6.888, 16.194], [0.437, 1.569, 16.213], [-9.605, 5.155, 16.234], [-8.611, 11.73, 16.39], [-0.79, 5.134, 16.729], [-8.025, 3.812, 16.746], [-4.565, 3.369, 16.8], [-4.255, 5.579, 16.806], [-7.416, 8.234, 16.824], [-1.409, 0.734, 16.837], [-1.1, 2.952, 16.828], [-10.799, 8.694, 16.85], [-0.493, 7.349, 16.843], [-7.074, 10.415, 16.868], [-3.95, 7.814, 16.865], [2.625, 4.71, 16.889], [-7.713, 6.021, 16.896], [-11.124, 6.419, 16.939], [-6.294, 3.592, 18.067], [-2.222, 7.562, 18.089], [1.225, 7.12, 18.099], [-5.674, 8.009, 18.101], [-2.842, 3.16, 18.095], [-9.101, 8.429, 18.125], [0.592, 2.725, 18.122], [-2.525, 5.369, 18.107], [-5.352, 10.202, 18.135], [-5.973, 5.794, 18.134], [0.904, 4.907, 18.14], [-9.426, 6.24, 18.178], [0.282, 0.509, 18.195], [-8.78, 10.648, 18.205], [-7.856, 4.9, 18.772], [-4.406, 4.463, 18.767], [-0.975, 4.036, 18.786], [-0.65, 6.254, 18.788], [-4.721, 2.274, 18.798], [-1.284, 1.85, 18.808], [-4.099, 6.69, 18.796], [-7.231, 9.314, 18.819], [2.777, 5.802, 18.825], [2.462, 3.594, 18.824], [-3.788, 8.879, 18.812], [-10.97, 7.566, 18.834], [-7.541, 7.119, 18.824], [-6.905, 11.52, 18.851], [0.738, 3.816, 20.106], [1.051, 6.029, 20.114], [-2.379, 6.464, 20.084], [-5.817, 6.9, 20.102], [-3.003, 2.052, 20.107], [-2.069, 8.671, 20.101], [-5.505, 9.107, 20.112], [-8.94, 9.549, 20.14], [-2.692, 4.252, 20.099], [-6.127, 4.686, 20.098], [-9.557, 5.127, 20.141], [-8.625, 11.755, 20.155], [-9.253, 7.343, 20.123], [0.428, 1.609, 20.129], [2.609, 4.7, 20.788], [-1.446, 0.731, 20.785], [-0.51, 7.35, 20.782], [-3.942, 7.78, 20.784], [-1.134, 2.936, 20.784], [-4.565, 3.369, 20.782], [-8.001, 3.798, 20.779], [-7.064, 10.424, 20.791], [-0.821, 5.144, 20.754], [-4.252, 5.577, 20.754], [-7.687, 6.015, 20.775], [-11.122, 6.459, 20.797], [-7.378, 8.216, 20.784], [-10.812, 8.67, 20.787], [0.89, 4.922, 22.079], [1.206, 7.128, 22.08], [-2.225, 7.565, 22.083], [-5.66, 8.001, 22.084], [-2.851, 3.155, 22.077], [-6.284, 3.588, 22.074], [-5.344, 10.206, 22.083], [-8.783, 10.654, 22.086], [-2.538, 5.361, 22.066], [-5.969, 5.794, 22.069], [-9.403, 6.236, 22.087], [0.268, 0.506, 22.088], [-9.094, 8.444, 22.085], [0.581, 2.714, 22.082], [2.766, 5.804, 22.751], [-1.296, 1.832, 22.753], [-4.724, 2.27, 22.766], [-3.784, 8.883, 22.764], [-0.98, 4.038, 22.752], [-4.411, 4.474, 22.75], [-7.845, 4.91, 22.749], [-11.28, 5.353, 22.749], [-0.666, 6.244, 22.755], [-4.1, 6.678, 22.759], [-7.53, 7.115, 22.751], [-10.969, 7.564, 22.747], [-7.218, 9.325, 22.746], [2.452, 3.595, 22.744], [1.049, 6.027, 24.048], [-3.007, 2.055, 24.078], [-2.069, 8.668, 24.078], [-5.504, 9.106, 24.057], [-2.697, 4.261, 24.05], [-6.129, 4.691, 24.048], [-9.565, 5.126, 24.048], [-8.628, 11.76, 24.045], [-2.382, 6.459, 24.05], [-5.818, 6.888, 24.053], [-9.251, 7.335, 24.042], [0.422, 1.61, 24.044], [-8.939, 9.549, 24.035], [0.738, 3.822, 24.046], [-1.449, 0.724, 24.726], [-1.137, 2.939, 24.717], [-4.567, 3.373, 24.747], [-8.005, 3.808, 24.73], [-0.82, 5.142, 24.724], [-4.257, 5.58, 24.731], [-7.693, 6.016, 24.72], [-11.127, 6.458, 24.692], [-0.51, 7.342, 24.732], [-3.944, 7.775, 24.735], [-7.374, 8.217, 24.692], [-10.813, 8.664, 24.678], [-7.07, 10.433, 24.71], [2.61, 4.699, 24.703]]}, "structure_relaxed_in_r2scan": {"lattice_angstrom": [[4.37, 6.18, 0.0], [-13.11, 6.18, 0.0], [2.172, 3.084, 42.636]], "species": ["Be", "Be", "Be", "Be", "Be", "Be", "Be", "Be", "Be", "Be", "Be", "Be", "Be", "Be", "Be", "Be", "Be", "Be", "Be", "Be", "Be", "Be", "Be", "Be", "Be", "Be", "Be", "Be", "Be", "Be", "Be", "Be", "Be", "Be", "Be", "Be", "Be", "Be", "Be", "Be", "Be", "Be", "Be", "Be", "Be", "Be", "Be", "Be", "Be", "Be", "Be", "Be", "Be", "Be", "Be", "Be", "Al", "Al", "Sb", "Al", "Al", "Sb", "Sb", "Sb", "Sb", "Sb", "Sb", "Sb", "Al", "Al", "Al", "Al", "Al", "Al", "Sb", "Al", "Al", "Sb", "Sb", "Sb", "Al", "Al", "Al", "Al", "Sb", "Sb", "Sb", "Sb", "Al", "Al", "Al", "Al", "Sb", "Sb", "Sb", "Sb", "Al", "Al", "Al", "Al", "Sb", "Sb", "Sb", "Sb", "Al", "Al", "Al", "Al", "Sb", "Sb", "Sb", "Sb", "Al", "Al", "Al", "Al", "Sb", "Sb", "Sb", "Sb", "Al", "Al", "Al", "Al", "Sb", "Sb", "Sb", "Sb", "Al", "Al", "Sb", "Al", "Sb", "Al", "Sb", "Sb", "Sb", "Sb", "Sb", "Al", "Al", "Al", "Al", "Sb", "Al", "Al", "Al", "Sb", "Al", "Sb", "Sb", "Sb", "Sb", "Sb", "Sb", "Al", "Al", "Sb", "Al", "Al", "Be", "Be", "Be", "Be", "Be", "Be", "Be", "Be", "Be", "Be", "Be", "Be", "Be", "Be", "Be", "Be", "Be", "Be", "Be", "Be", "Be", "Be", "Be", "Be", "Be", "Be", "Be", "Be", "Be", "Be", "Be", "Be", "Be", "Be", "Be", "Be", "Be", "Be", "Be", "Be", "Be", "Be", "Be", "Be", "Be", "Be", "Be", "Be", "Be", "Be", "Be", "Be", "Be", "Be", "Be", "Be", "Be", "Be", "Be", "Be", "Be", "Be", "Be", "Be", "Be", "Be", "Be", "Be", "Be", "Be", "Be", "Be", "Be", "Be", "Be", "Be", "Be", "Be", "Be", "Be", "Be", "Be", "Be", "Be", "Be", "Be", "Be", "Be", "Be", "Be", "Be", "Be", "Be", "Be", "Be", "Be", "Be", "Be", "Be", "Be", "Be", "Be", "Be", "Be", "Be", "Be", "Be", "Be", "Be", "Be", "Be", "Be", "Be", "Be", "Be", "Be", "Be", "Be", "Be", "Be", "Be", "Be", "Be", "Be", "Be", "Be", "Be", "Be", "Be", "Be", "Be", "Be", "Be", "Be", "Be", "Be", "Be", "Be", "Be", "Be"], "cartesian_positions_angstrom": [[-11.263, 5.35, -16.666], [-7.523, 7.13, -16.622], [-10.964, 7.566, -16.663], [-3.774, 8.88, -16.617], [2.47, 3.606, -16.643], [2.785, 5.808, -16.636], [-7.222, 9.315, -16.618], [-4.086, 6.702, -16.602], [-4.709, 2.277, -16.608], [-1.27, 1.854, -16.624], [-0.638, 6.266, -16.588], [-0.967, 4.036, -16.585], [-4.394, 4.46, -16.574], [-7.849, 4.905, -16.566], [-8.767, 10.663, -16.009], [0.295, 0.506, -16.017], [-9.422, 6.249, -16.001], [0.914, 4.91, -15.97], [-5.954, 5.787, -15.973], [-5.347, 10.206, -15.939], [-2.515, 5.379, -15.921], [0.603, 2.727, -15.962], [-9.097, 8.433, -15.95], [-2.828, 3.148, -15.913], [-5.666, 8.022, -15.921], [1.236, 7.132, -15.942], [-2.211, 7.579, -15.912], [-6.278, 3.594, -15.886], [-11.115, 6.429, -14.788], [-7.698, 6.031, -14.724], [2.627, 4.712, -14.728], [-3.948, 7.811, -14.696], [-7.063, 10.423, -14.658], [-0.479, 7.361, -14.664], [-1.406, 0.743, -14.672], [-10.794, 8.687, -14.69], [-1.08, 2.946, -14.662], [-4.249, 5.586, -14.627], [-7.41, 8.235, -14.632], [-4.55, 3.361, -14.61], [-8.016, 3.81, -14.54], [-0.774, 5.142, -14.521], [-8.599, 11.737, -14.185], [-9.602, 5.166, -14.042], [0.434, 1.572, -14.043], [-5.829, 6.884, -14.036], [-8.945, 9.606, -14.033], [-2.974, 2.07, -13.988], [1.132, 6.048, -14.02], [-2.669, 4.263, -13.984], [-6.117, 4.741, -13.965], [-9.278, 7.314, -13.946], [-2.062, 8.682, -13.899], [-2.394, 6.463, -13.937], [-5.527, 9.089, -13.902], [0.803, 3.799, -13.906], [-7.861, 5.917, -12.427], [-4.295, 5.958, -12.239], [-10.991, 8.034, -12.197], [-0.307, 5.786, -12.134], [4.263, 6.184, -12.034], [-6.147, 7.871, -11.733], [-2.474, 1.229, -11.769], [-2.16, 7.61, -11.69], [-8.63, 4.813, -9.973], [-4.386, 4.588, -9.898], [-8.674, 10.881, -9.814], [-0.135, 4.438, -9.837], [2.218, 3.202, -9.823], [-2.338, 2.931, -9.723], [-6.424, 9.472, -9.68], [-6.598, 3.144, -9.663], [-0.05, 6.095, -7.696], [-4.368, 6.148, -7.694], [-10.884, 7.747, -7.683], [-8.679, 6.22, -7.677], [-8.711, 12.385, -7.623], [-6.496, 7.765, -7.631], [-2.192, 7.685, -7.591], [-2.228, 1.442, -7.56], [-6.555, 9.27, -5.463], [-6.555, 3.09, -5.463], [-10.925, 9.27, -5.463], [-2.185, 3.09, -5.463], [-8.74, 4.635, -5.463], [-4.37, 4.635, -5.463], [-8.74, 10.816, -5.463], [0.0, 4.635, -5.463], [-8.74, 6.18, -3.278], [-4.37, 6.18, -3.278], [0.0, 0.0, -3.278], [0.0, 6.18, -3.278], [-6.555, 7.725, -3.278], [-2.185, 7.725, -3.278], [-10.925, 7.725, -3.278], [-2.185, 1.545, -3.278], [-6.555, 9.27, -1.092], [-6.555, 3.09, -1.092], [-10.925, 9.27, -1.092], [-2.185, 3.09, -1.092], [-8.74, 4.635, -1.092], [-4.37, 4.635, -1.092], [-8.74, 10.816, -1.092], [0.0, 4.635, -1.092], [-8.74, 6.18, 1.092], [-4.37, 6.18, 1.092], [0.0, 0.0, 1.092], [0.0, 6.18, 1.092], [-6.555, 7.725, 1.092], [-2.185, 7.725, 1.092], [-10.925, 7.725, 1.092], [-2.185, 1.545, 1.092], [-6.555, 9.27, 3.278], [-6.555, 3.09, 3.278], [2.185, 3.09, 3.278], [-2.185, 3.09, 3.278], [-8.74, 4.635, 3.278], [-4.37, 4.635, 3.278], [-8.74, 10.816, 3.278], [0.0, 4.635, 3.278], [-8.74, 6.18, 5.463], [-4.37, 6.18, 5.463], [0.0, 0.0, 5.463], [0.0, 6.18, 5.463], [-6.555, 7.725, 5.463], [-2.185, 7.725, 5.463], [-10.925, 7.725, 5.463], [-2.185, 1.545, 5.463], [-6.523, 9.305, 7.612], [-2.195, 9.283, 7.622], [-0.025, 4.59, 7.638], [-2.224, 3.069, 7.634], [-8.727, 10.816, 7.637], [-10.918, 9.265, 7.663], [-4.382, 4.646, 7.67], [-8.721, 4.689, 7.695], [-2.25, 1.424, 9.736], [-2.196, 7.692, 9.758], [-6.491, 7.802, 9.801], [-13.091, 6.202, 9.803], [-0.072, 6.073, 9.86], [-4.378, 6.167, 9.893], [-8.671, 6.262, 9.905], [-10.897, 7.751, 9.884], [-2.231, 9.322, 11.839], [-6.429, 9.487, 11.866], [-2.359, 2.922, 11.896], [-0.16, 4.436, 12.019], [2.201, 3.216, 12.013], [-8.685, 10.889, 12.002], [-4.396, 4.593, 12.085], [-8.628, 4.817, 12.172], [-2.172, 7.614, 13.874], [-2.496, 1.23, 13.952], [-6.158, 7.882, 13.918], [4.246, 6.193, 14.218], [-0.327, 5.781, 14.32], [-11.002, 8.049, 14.388], [-4.308, 5.962, 14.424], [-7.869, 5.927, 14.615], [0.789, 3.794, 16.091], [-5.54, 9.086, 16.089], [-2.408, 6.458, 16.12], [-9.292, 7.311, 16.134], [-2.077, 8.679, 16.084], [-6.132, 4.737, 16.152], [-2.683, 4.258, 16.168], [1.118, 6.044, 16.204], [-2.989, 2.066, 16.174], [-8.96, 9.6, 16.22], [-5.845, 6.878, 16.22], [0.42, 1.567, 16.23], [-9.614, 5.162, 16.229], [-8.613, 11.734, 16.368], [-0.789, 5.137, 16.708], [-8.03, 3.805, 16.731], [-4.564, 3.358, 16.797], [-4.263, 5.581, 16.812], [-7.424, 8.23, 16.82], [-1.42, 0.739, 16.859], [-1.094, 2.941, 16.848], [-10.809, 8.682, 16.881], [-0.493, 7.357, 16.85], [-7.078, 10.418, 16.844], [-3.962, 7.806, 16.882], [2.614, 4.709, 16.916], [-7.711, 6.026, 16.911], [-11.129, 6.424, 16.975], [-6.292, 3.589, 18.073], [-2.225, 7.575, 18.098], [1.222, 7.126, 18.128], [-5.681, 8.017, 18.107], [-2.842, 3.143, 18.099], [-9.11, 8.428, 18.138], [0.588, 2.722, 18.15], [-2.53, 5.374, 18.107], [-5.362, 10.201, 18.125], [-5.968, 5.783, 18.16], [0.9, 4.904, 18.155], [-9.436, 6.245, 18.188], [0.28, 0.501, 18.204], [-8.781, 10.658, 18.195], [-7.863, 4.899, 18.754], [-4.408, 4.456, 18.762], [-0.982, 4.031, 18.772], [-0.653, 6.261, 18.775], [-4.724, 2.272, 18.794], [-1.285, 1.849, 18.812], [-4.1, 6.698, 18.789], [-7.236, 9.31, 18.805], [2.77, 5.803, 18.824], [2.456, 3.601, 18.83], [-3.788, 8.875, 18.804], [-10.979, 7.561, 18.851], [-7.537, 7.125, 18.809], [-6.907, 11.525, 18.854], [0.735, 3.813, 20.112], [1.048, 6.028, 20.128], [-2.38, 6.467, 20.098], [-5.819, 6.904, 20.116], [-3.004, 2.052, 20.117], [-2.07, 8.669, 20.104], [-5.51, 9.11, 20.108], [-8.943, 9.553, 20.145], [-2.694, 4.256, 20.101], [-6.124, 4.691, 20.095], [-9.562, 5.13, 20.148], [-8.629, 11.756, 20.157], [-9.256, 7.345, 20.134], [0.422, 1.604, 20.151], [2.602, 4.697, 20.781], [-1.451, 0.73, 20.783], [-0.513, 7.351, 20.776], [-3.944, 7.785, 20.778], [-1.138, 2.937, 20.778], [-4.566, 3.373, 20.769], [-8.001, 3.804, 20.759], [-7.064, 10.427, 20.773], [-0.825, 5.143, 20.738], [-4.251, 5.578, 20.744], [-7.688, 6.015, 20.762], [-11.126, 6.459, 20.799], [-7.378, 8.221, 20.775], [-10.814, 8.672, 20.778], [0.885, 4.92, 22.081], [1.203, 7.126, 22.079], [-2.223, 7.569, 22.082], [-5.661, 8.003, 22.075], [-2.854, 3.157, 22.082], [-6.285, 3.59, 22.078], [-5.344, 10.21, 22.082], [-8.785, 10.657, 22.087], [-2.538, 5.362, 22.065], [-5.97, 5.792, 22.063], [-9.404, 6.233, 22.088], [0.264, 0.504, 22.091], [-9.095, 8.446, 22.082], [0.577, 2.714, 22.084], [2.762, 5.804, 22.741], [-1.3, 1.83, 22.743], [-4.723, 2.272, 22.759], [-3.785, 8.882, 22.761], [-0.982, 4.036, 22.745], [-4.408, 4.479, 22.742], [-7.846, 4.913, 22.75], [-11.28, 5.355, 22.743], [-0.669, 6.247, 22.742], [-4.1, 6.681, 22.746], [-7.529, 7.12, 22.743], [-10.97, 7.567, 22.737], [-7.219, 9.323, 22.736], [2.449, 3.594, 22.733], [1.047, 6.027, 24.046], [-3.01, 2.052, 24.086], [-2.066, 8.668, 24.08], [-5.503, 9.104, 24.061], [-2.698, 4.261, 24.049], [-6.129, 4.694, 24.046], [-9.564, 5.13, 24.05], [-8.629, 11.762, 24.047], [-2.38, 6.462, 24.055], [-5.816, 6.894, 24.065], [-9.249, 7.336, 24.051], [0.417, 1.606, 24.044], [-8.941, 9.549, 24.025], [0.734, 3.819, 24.041], [-1.449, 0.722, 24.711], [-1.136, 2.938, 24.696], [-4.565, 3.376, 24.725], [-8.004, 3.813, 24.708], [-0.819, 5.142, 24.707], [-4.255, 5.578, 24.72], [-7.695, 6.019, 24.716], [-11.128, 6.462, 24.679], [-0.508, 7.346, 24.722], [-3.939, 7.781, 24.729], [-7.377, 8.22, 24.676], [-10.814, 8.665, 24.667], [-7.071, 10.434, 24.69], [2.607, 4.694, 24.673]]}}, {"contact_face": "(10-11)", "contact_strains_percent": [1.1, -3.3], "area_angstrom2": 108.0, "formula": "Al48Be192Sb48", "electron_barrier_eV": 0.65, "hole_barrier_eV": 0.92, "interface_energy_J_per_m2": 1.71, "k_mesh": [4, 4, 1], "largest_force_eV_per_angstrom": 0.082, "relaxation_settled": true, "thickest_mixed_layer_angstrom": 0.0, "contact_atoms": 192, "contact_atoms_over_3.6_angstrom_from_the_semiconductors": 145, "structure_from_the_learned_potential": {"lattice_angstrom": [[8.74, 6.18, 0.0], [-8.74, 6.18, 0.0], [0.998, 0.111, 40.36]], "species": ["Be", "Be", "Be", "Be", "Be", "Be", "Be", "Be", "Be", "Be", "Be", "Be", "Be", "Be", "Be", "Be", "Be", "Be", "Be", "Be", "Be", "Be", "Be", "Be", "Be", "Be", "Be", "Be", "Be", "Be", "Be", "Be", "Be", "Be", "Be", "Be", "Be", "Be", "Be", "Be", "Be", "Be", "Be", "Be", "Be", "Be", "Be", "Be", "Al", "Al", "Al", "Sb", "Al", "Sb", "Sb", "Sb", "Sb", "Sb", "Al", "Sb", "Sb", "Al", "Al", "Al", "Sb", "Al", "Al", "Sb", "Al", "Sb", "Sb", "Al", "Al", "Al", "Al", "Al", "Sb", "Sb", "Sb", "Sb", "Al", "Al", "Al", "Al", "Sb", "Sb", "Sb", "Sb", "Al", "Al", "Al", "Al", "Sb", "Sb", "Sb", "Sb", "Al", "Al", "Al", "Al", "Sb", "Sb", "Sb", "Sb", "Al", "Al", "Al", "Al", "Sb", "Sb", "Sb", "Sb", "Al", "Al", "Al", "Al", "Sb", "Sb", "Sb", "Sb", "Al", "Al", "Sb", "Sb", "Sb", "Al", "Sb", "Al", "Al", "Al", "Al", "Sb", "Sb", "Sb", "Al", "Sb", "Sb", "Sb", "Sb", "Sb", "Al", "Al", "Al", "Al", "Be", "Be", "Be", "Be", "Be", "Be", "Be", "Be", "Be", "Be", "Be", "Be", "Be", "Be", "Be", "Be", "Be", "Be", "Be", "Be", "Be", "Be", "Be", "Be", "Be", "Be", "Be", "Be", "Be", "Be", "Be", "Be", "Be", "Be", "Be", "Be", "Be", "Be", "Be", "Be", "Be", "Be", "Be", "Be", "Be", "Be", "Be", "Be", "Be", "Be", "Be", "Be", "Be", "Be", "Be", "Be", "Be", "Be", "Be", "Be", "Be", "Be", "Be", "Be", "Be", "Be", "Be", "Be", "Be", "Be", "Be", "Be", "Be", "Be", "Be", "Be", "Be", "Be", "Be", "Be", "Be", "Be", "Be", "Be", "Be", "Be", "Be", "Be", "Be", "Be", "Be", "Be", "Be", "Be", "Be", "Be", "Be", "Be", "Be", "Be", "Be", "Be", "Be", "Be", "Be", "Be", "Be", "Be", "Be", "Be", "Be", "Be", "Be", "Be", "Be", "Be", "Be", "Be", "Be", "Be", "Be", "Be", "Be", "Be", "Be", "Be", "Be", "Be", "Be", "Be", "Be", "Be", "Be", "Be", "Be", "Be", "Be", "Be", "Be", "Be", "Be", "Be", "Be", "Be"], "cartesian_positions_angstrom": [[2.969, 5.368, -16.071], [0.767, 4.863, -16.063], [5.156, 5.877, -16.064], [0.808, 8.988, -16.054], [-1.412, 4.343, -16.047], [-3.591, 3.853, -16.021], [-3.558, 7.968, -16.015], [-1.393, 8.466, -16.018], [2.979, 9.519, -16.012], [-5.779, 7.457, -15.994], [7.346, 6.407, -16.002], [0.782, 0.757, -15.998], [0.162, 11.044, -15.774], [-4.203, 5.898, -15.739], [2.366, 7.452, -15.735], [0.194, 6.941, -15.724], [4.531, 3.868, -15.711], [-2.029, 2.311, -15.705], [-2.016, 6.414, -15.701], [-2.013, 10.531, -15.694], [-6.398, 5.415, -15.687], [2.337, 3.351, -15.675], [4.549, 7.98, -15.683], [0.138, 2.841, -15.63], [3.81, 6.46, -14.428], [-0.546, 5.422, -14.405], [1.634, 5.953, -14.374], [-4.901, 8.597, -14.327], [1.628, 10.144, -14.332], [-0.492, 9.602, -14.325], [-2.748, 4.967, -14.315], [5.95, 6.994, -14.306], [-4.914, 4.472, -14.255], [1.63, 1.93, -14.25], [-0.605, 1.365, -14.244], [-2.694, 9.071, -14.23], [5.332, 4.981, -14.075], [-7.84, 5.998, -14.068], [7.53, 5.472, -14.057], [-3.402, 7.051, -14.052], [-1.096, 7.534, -14.05], [-5.587, 6.546, -14.017], [3.169, 4.498, -14.022], [1.035, 8.11, -14.023], [3.193, 8.608, -14.019], [0.978, 4.021, -13.978], [-3.385, 2.959, -13.962], [-1.219, 3.461, -13.93], [0.126, 6.046, -12.24], [-4.317, 5.765, -12.141], [4.545, 6.141, -12.102], [-2.11, 1.846, -11.958], [8.532, 6.052, -11.934], [-6.63, 7.444, -11.902], [-2.24, 7.609, -11.903], [2.309, 7.665, -11.886], [0.059, 4.68, -9.907], [4.402, 4.643, -9.887], [2.213, 3.111, -9.876], [-0.056, 10.736, -9.767], [-4.389, 4.607, -9.766], [2.17, 9.279, -9.771], [-2.235, 9.247, -9.748], [-2.146, 3.217, -9.69], [2.179, 1.571, -7.682], [0.034, 6.162, -7.657], [4.374, 6.169, -7.655], [6.567, 7.709, -7.643], [0.007, 12.364, -7.629], [2.197, 7.713, -7.63], [-2.178, 7.671, -7.624], [-4.395, 6.206, -7.617], [-2.185, 9.27, -5.463], [2.185, 3.09, -5.463], [2.185, 9.27, -5.463], [-2.185, 3.09, -5.463], [-4.37, 4.635, -5.463], [0.0, 10.816, -5.463], [0.0, 4.635, -5.463], [4.37, 4.635, -5.463], [0.0, 0.0, -3.278], [4.37, 6.18, -3.278], [-4.37, 6.18, -3.278], [0.0, 6.18, -3.278], [-2.185, 7.725, -3.278], [-6.555, 7.725, -3.278], [2.185, 7.725, -3.278], [6.555, 7.725, -3.278], [2.185, 3.09, -1.092], [-2.185, 3.09, -1.092], [-2.185, 9.27, -1.092], [2.185, 9.27, -1.092], [0.0, 10.816, -1.092], [4.37, 4.635, -1.092], [-4.37, 4.635, -1.092], [0.0, 4.635, -1.092], [4.37, 6.18, 1.092], [0.0, 6.18, 1.092], [0.0, 0.0, 1.092], [-4.37, 6.18, 1.092], [-6.555, 7.725, 1.092], [6.555, 7.725, 1.092], [-2.185, 7.725, 1.092], [2.185, 7.725, 1.092], [-2.185, 3.09, 3.278], [2.185, 9.27, 3.278], [2.185, 3.09, 3.278], [-2.185, 9.27, 3.278], [4.37, 4.635, 3.278], [0.0, 4.635, 3.278], [0.0, 10.816, 3.278], [-4.37, 4.635, 3.278], [0.0, 6.18, 5.463], [-4.37, 6.18, 5.463], [4.37, 6.18, 5.463], [0.0, 0.0, 5.463], [6.555, 7.725, 5.463], [2.185, 7.725, 5.463], [-6.555, 7.725, 5.463], [-2.185, 7.725, 5.463], [2.18, 3.138, 7.599], [-2.197, 3.097, 7.619], [4.398, 4.605, 7.639], [-0.013, 10.806, 7.64], [-4.381, 4.616, 7.643], [2.161, 9.26, 7.65], [-0.021, 4.636, 7.664], [-2.169, 9.224, 7.681], [4.362, 6.236, 9.728], [0.0, 0.082, 9.733], [-4.349, 6.223, 9.754], [-6.522, 7.726, 9.748], [6.531, 7.744, 9.815], [2.151, 7.669, 9.83], [-0.009, 6.136, 9.863], [-2.159, 7.707, 9.935], [0.079, 10.826, 11.835], [-4.585, 4.651, 11.905], [4.412, 4.714, 11.942], [-0.035, 4.4, 12.029], [2.328, 2.867, 12.027], [-2.418, 2.978, 12.056], [2.073, 8.99, 12.131], [-2.119, 9.219, 12.163], [-0.966, 6.966, 13.998], [-5.327, 5.849, 14.002], [1.188, 11.486, 14.013], [1.274, 7.423, 14.042], [3.406, 7.908, 14.042], [-3.093, 6.38, 14.044], [3.367, 3.77, 14.053], [1.173, 3.279, 14.061], [-1.024, 2.723, 14.06], [-1.006, 10.958, 14.06], [5.588, 4.245, 14.072], [5.582, 8.354, 14.132], [4.926, 6.346, 14.22], [0.562, 5.408, 14.275], [-1.58, 4.902, 14.285], [-6.027, 7.952, 14.282], [-3.754, 4.304, 14.303], [0.561, 9.403, 14.311], [2.746, 5.891, 14.315], [7.124, 6.901, 14.324], [-3.802, 8.406, 14.333], [0.545, 1.25, 14.334], [2.744, 9.959, 14.371], [-1.672, 8.933, 14.434], [-6.719, 6.469, 15.672], [6.382, 5.428, 15.692], [2.023, 4.416, 15.695], [-4.522, 6.967, 15.696], [4.226, 9.04, 15.716], [-0.161, 3.905, 15.726], [-0.164, 12.143, 15.724], [-2.33, 3.386, 15.731], [4.204, 4.931, 15.741], [-0.148, 8.007, 15.744], [-2.349, 7.496, 15.79], [2.035, 8.507, 15.796], [-0.769, 5.97, 16.019], [-5.13, 4.94, 16.017], [1.393, 10.589, 16.024], [3.605, 6.988, 16.03], [3.582, 2.863, 16.039], [-0.78, 10.086, 16.049], [-2.96, 5.454, 16.046], [1.403, 6.488, 16.052], [1.421, 2.355, 16.049], [5.793, 7.508, 16.064], [-2.977, 9.559, 16.074], [-0.784, 1.847, 16.069], [-3.691, 3.999, 17.457], [-5.885, 7.593, 17.467], [0.674, 0.906, 17.459], [-1.507, 4.517, 17.464], [-3.708, 8.11, 17.472], [0.67, 5.031, 17.472], [-1.521, 8.632, 17.49], [2.854, 5.545, 17.454], [0.671, 9.148, 17.469], [5.034, 6.057, 17.471], [2.86, 9.665, 17.455], [7.225, 6.569, 17.454], [-4.315, 6.066, 17.747], [2.24, 3.489, 17.745], [0.058, 2.986, 17.755], [-2.131, 6.592, 17.775], [4.418, 4.009, 17.753], [0.05, 7.098, 17.754], [-2.137, 10.707, 17.759], [2.238, 7.621, 17.78], [0.052, 11.221, 17.752], [4.426, 8.13, 17.754], [-6.501, 5.555, 17.733], [-2.122, 2.465, 17.773], [-2.877, 5.147, 19.182], [-5.064, 8.752, 19.192], [1.498, 2.057, 19.196], [-0.689, 5.664, 19.195], [-2.879, 9.269, 19.199], [1.493, 6.177, 19.185], [-0.693, 9.785, 19.191], [3.682, 6.695, 19.19], [1.497, 10.3, 19.179], [5.866, 7.204, 19.191], [-5.061, 4.631, 19.183], [-0.684, 1.543, 19.189], [-3.496, 7.22, 19.478], [3.059, 4.642, 19.464], [0.878, 4.126, 19.465], [-1.31, 7.736, 19.483], [5.244, 5.16, 19.471], [0.873, 8.251, 19.478], [7.433, 5.675, 19.466], [3.064, 8.767, 19.474], [-7.86, 6.19, 19.466], [-3.491, 3.098, 19.466], [-5.676, 6.701, 19.46], [-1.306, 3.614, 19.469], [-2.056, 6.3, 20.911], [4.499, 3.722, 20.911], [2.315, 3.21, 20.919], [0.128, 6.814, 20.912], [-2.052, 10.42, 20.912], [2.317, 7.328, 20.906], [0.134, 10.934, 20.9], [4.503, 7.848, 20.915], [-6.42, 5.273, 20.906], [-2.051, 2.179, 20.914], [-4.241, 5.787, 20.908], [0.134, 2.695, 20.92], [-2.674, 8.374, 21.208], [3.881, 5.795, 21.186], [1.692, 5.28, 21.178], [-0.487, 8.888, 21.195], [6.072, 6.314, 21.19], [1.701, 9.403, 21.193], [-0.482, 0.645, 21.192], [-4.852, 3.738, 21.186], [-7.036, 7.343, 21.2], [-2.674, 4.247, 21.182], [-4.859, 7.857, 21.198], [-0.491, 4.763, 21.19], [-1.233, 7.451, 22.635], [5.323, 4.87, 22.596], [3.134, 4.352, 22.613], [0.958, 7.957, 22.617], [7.518, 5.387, 22.621], [3.142, 8.481, 22.617], [-7.782, 5.902, 22.607], [-3.418, 2.817, 22.639], [-5.599, 6.428, 22.645], [-1.236, 3.324, 22.628], [-3.416, 6.932, 22.629], [0.947, 3.844, 22.626], [-1.847, 9.526, 22.922], [4.71, 6.944, 22.911], [2.522, 6.431, 22.9], [0.342, 10.034, 22.906], [-1.838, 1.277, 22.917], [-6.208, 4.376, 22.917], [0.334, 1.797, 22.939], [-4.027, 4.891, 22.891], [2.514, 2.317, 22.933], [-1.854, 5.4, 22.905], [-4.038, 9.011, 22.944], [0.334, 5.915, 22.9]]}, "structure_relaxed_in_r2scan": {"lattice_angstrom": [[8.74, 6.18, 0.0], [-8.74, 6.18, 0.0], [1.015, 0.101, 40.358]], "species": ["Be", "Be", "Be", "Be", "Be", "Be", "Be", "Be", "Be", "Be", "Be", "Be", "Be", "Be", "Be", "Be", "Be", "Be", "Be", "Be", "Be", "Be", "Be", "Be", "Be", "Be", "Be", "Be", "Be", "Be", "Be", "Be", "Be", "Be", "Be", "Be", "Be", "Be", "Be", "Be", "Be", "Be", "Be", "Be", "Be", "Be", "Be", "Be", "Al", "Al", "Al", "Sb", "Al", "Sb", "Sb", "Sb", "Sb", "Sb", "Al", "Sb", "Sb", "Al", "Al", "Al", "Sb", "Al", "Al", "Sb", "Al", "Sb", "Sb", "Al", "Al", "Al", "Al", "Al", "Sb", "Sb", "Sb", "Sb", "Al", "Al", "Al", "Al", "Sb", "Sb", "Sb", "Sb", "Al", "Al", "Al", "Al", "Sb", "Sb", "Sb", "Sb", "Al", "Al", "Al", "Al", "Sb", "Sb", "Sb", "Sb", "Al", "Al", "Al", "Al", "Sb", "Sb", "Sb", "Sb", "Al", "Al", "Al", "Al", "Sb", "Sb", "Sb", "Sb", "Al", "Al", "Sb", "Sb", "Sb", "Al", "Sb", "Al", "Al", "Al", "Al", "Sb", "Sb", "Sb", "Al", "Sb", "Sb", "Sb", "Sb", "Sb", "Al", "Al", "Al", "Al", "Be", "Be", "Be", "Be", "Be", "Be", "Be", "Be", "Be", "Be", "Be", "Be", "Be", "Be", "Be", "Be", "Be", "Be", "Be", "Be", "Be", "Be", "Be", "Be", "Be", "Be", "Be", "Be", "Be", "Be", "Be", "Be", "Be", "Be", "Be", "Be", "Be", "Be", "Be", "Be", "Be", "Be", "Be", "Be", "Be", "Be", "Be", "Be", "Be", "Be", "Be", "Be", "Be", "Be", "Be", "Be", "Be", "Be", "Be", "Be", "Be", "Be", "Be", "Be", "Be", "Be", "Be", "Be", "Be", "Be", "Be", "Be", "Be", "Be", "Be", "Be", "Be", "Be", "Be", "Be", "Be", "Be", "Be", "Be", "Be", "Be", "Be", "Be", "Be", "Be", "Be", "Be", "Be", "Be", "Be", "Be", "Be", "Be", "Be", "Be", "Be", "Be", "Be", "Be", "Be", "Be", "Be", "Be", "Be", "Be", "Be", "Be", "Be", "Be", "Be", "Be", "Be", "Be", "Be", "Be", "Be", "Be", "Be", "Be", "Be", "Be", "Be", "Be", "Be", "Be", "Be", "Be", "Be", "Be", "Be", "Be", "Be", "Be", "Be", "Be", "Be", "Be", "Be", "Be"], "cartesian_positions_angstrom": [[2.97, 5.374, -16.075], [0.772, 4.867, -16.059], [5.155, 5.878, -16.074], [0.811, 8.985, -16.055], [-1.408, 4.35, -16.054], [-3.59, 3.854, -16.005], [-3.558, 7.981, -16.004], [-1.389, 8.472, -16.015], [2.972, 9.522, -16.02], [-5.774, 7.463, -15.989], [7.351, 6.407, -16.027], [0.793, 0.77, -16.006], [0.184, 11.051, -15.75], [-4.192, 5.904, -15.745], [2.365, 7.469, -15.722], [0.2, 6.949, -15.735], [4.534, 3.879, -15.702], [-2.009, 2.316, -15.684], [-2.015, 6.429, -15.694], [-2.006, 10.532, -15.708], [-6.377, 5.417, -15.704], [2.349, 3.354, -15.675], [4.552, 7.984, -15.678], [0.147, 2.847, -15.621], [3.817, 6.472, -14.43], [-0.54, 5.445, -14.408], [1.635, 5.962, -14.39], [-4.887, 8.611, -14.305], [1.642, 10.142, -14.341], [-0.47, 9.587, -14.313], [-2.728, 4.972, -14.311], [5.964, 6.986, -14.334], [-4.902, 4.485, -14.228], [1.645, 1.951, -14.209], [-0.6, 1.332, -14.294], [-2.678, 9.101, -14.202], [5.332, 4.982, -14.07], [-7.815, 6.001, -14.069], [7.518, 5.456, -14.06], [-3.397, 7.064, -14.052], [-1.097, 7.541, -14.026], [-5.576, 6.564, -14.038], [3.154, 4.506, -14.022], [1.025, 8.101, -14.02], [3.209, 8.618, -14.011], [0.996, 4.042, -13.985], [-3.378, 2.965, -13.938], [-1.204, 3.471, -13.966], [0.138, 6.024, -12.254], [-4.326, 5.732, -12.151], [4.572, 6.115, -12.102], [-2.187, 1.842, -11.878], [8.478, 6.158, -11.948], [-6.613, 7.38, -11.835], [-2.244, 7.505, -11.827], [2.331, 7.629, -11.875], [0.054, 4.683, -9.891], [4.374, 4.627, -9.869], [2.194, 3.092, -9.878], [-0.09, 10.745, -9.822], [-4.415, 4.614, -9.75], [2.143, 9.288, -9.791], [-2.257, 9.241, -9.767], [-2.167, 3.246, -9.655], [2.162, 1.564, -7.664], [0.027, 6.17, -7.665], [4.364, 6.172, -7.671], [6.562, 7.706, -7.627], [-0.002, 12.338, -7.664], [2.186, 7.724, -7.629], [-2.183, 7.684, -7.617], [-4.402, 6.213, -7.626], [-2.185, 9.27, -5.463], [2.185, 3.09, -5.463], [2.185, 9.27, -5.463], [-2.185, 3.09, -5.463], [-4.37, 4.635, -5.463], [0.0, 10.816, -5.463], [0.0, 4.635, -5.463], [4.37, 4.635, -5.463], [0.0, 0.0, -3.278], [4.37, 6.18, -3.278], [-4.37, 6.18, -3.278], [0.0, 6.18, -3.278], [-2.185, 7.725, -3.278], [-6.555, 7.725, -3.278], [2.185, 7.725, -3.278], [6.555, 7.725, -3.278], [2.185, 3.09, -1.092], [-2.185, 3.09, -1.092], [-2.185, 9.27, -1.092], [2.185, 9.27, -1.092], [0.0, 10.816, -1.092], [4.37, 4.635, -1.092], [-4.37, 4.635, -1.092], [0.0, 4.635, -1.092], [4.37, 6.18, 1.092], [0.0, 6.18, 1.092], [0.0, 0.0, 1.092], [-4.37, 6.18, 1.092], [-6.555, 7.725, 1.092], [6.555, 7.725, 1.092], [-2.185, 7.725, 1.092], [2.185, 7.725, 1.092], [-2.185, 3.09, 3.278], [2.185, 9.27, 3.278], [2.185, 3.09, 3.278], [-2.185, 9.27, 3.278], [4.37, 4.635, 3.278], [0.0, 4.635, 3.278], [0.0, 10.816, 3.278], [-4.37, 4.635, 3.278], [0.0, 6.18, 5.463], [-4.37, 6.18, 5.463], [4.37, 6.18, 5.463], [0.0, 0.0, 5.463], [6.555, 7.725, 5.463], [2.185, 7.725, 5.463], [-6.555, 7.725, 5.463], [-2.185, 7.725, 5.463], [2.192, 3.131, 7.62], [-2.185, 3.09, 7.642], [4.402, 4.618, 7.628], [-0.003, 10.819, 7.636], [-4.365, 4.623, 7.636], [2.175, 9.271, 7.665], [-0.011, 4.633, 7.641], [-2.162, 9.239, 7.687], [4.366, 6.246, 9.734], [0.012, 0.099, 9.744], [-4.317, 6.24, 9.758], [-6.506, 7.715, 9.747], [6.539, 7.749, 9.835], [2.16, 7.67, 9.81], [-0.002, 6.139, 9.849], [-2.135, 7.737, 9.92], [0.14, 10.784, 11.794], [-4.537, 4.611, 11.868], [4.399, 4.657, 11.868], [0.036, 4.399, 11.936], [2.328, 2.87, 12.018], [-2.34, 3.032, 12.067], [2.119, 8.976, 12.137], [-2.111, 9.296, 12.143], [-0.966, 6.936, 14.032], [-5.343, 5.834, 13.993], [1.185, 11.486, 14.006], [1.253, 7.417, 14.05], [3.396, 7.905, 14.042], [-3.095, 6.374, 14.063], [3.368, 3.77, 14.072], [1.162, 3.276, 14.067], [-1.018, 2.721, 14.096], [-1.034, 10.95, 14.031], [5.571, 4.25, 14.077], [5.549, 8.369, 14.126], [4.906, 6.358, 14.224], [0.542, 5.394, 14.242], [-1.598, 4.898, 14.321], [-6.038, 7.934, 14.239], [-3.768, 4.305, 14.33], [0.538, 9.417, 14.344], [2.725, 5.9, 14.324], [7.104, 6.904, 14.323], [-3.833, 8.408, 14.337], [0.53, 1.26, 14.329], [2.727, 9.973, 14.399], [-1.706, 8.919, 14.405], [-6.737, 6.47, 15.68], [6.358, 5.431, 15.696], [2.009, 4.422, 15.695], [-4.533, 6.959, 15.699], [4.209, 9.046, 15.724], [-0.177, 3.907, 15.722], [-0.186, 12.137, 15.7], [-2.337, 3.378, 15.744], [4.188, 4.935, 15.734], [-0.167, 8.008, 15.754], [-2.363, 7.493, 15.784], [2.006, 8.512, 15.781], [-0.781, 5.974, 16.032], [-5.14, 4.944, 16.023], [1.369, 10.59, 16.037], [3.585, 6.997, 16.043], [3.562, 2.86, 16.048], [-0.803, 10.083, 16.058], [-2.972, 5.445, 16.055], [1.392, 6.488, 16.055], [1.406, 2.361, 16.051], [5.789, 7.511, 16.065], [-2.996, 9.563, 16.08], [-0.797, 1.853, 16.082], [-3.71, 3.996, 17.453], [-5.907, 7.604, 17.471], [0.661, 0.909, 17.452], [-1.524, 4.52, 17.455], [-3.726, 8.114, 17.474], [0.655, 5.032, 17.46], [-1.539, 8.63, 17.486], [2.837, 5.543, 17.439], [0.641, 9.15, 17.465], [5.018, 6.061, 17.456], [2.843, 9.664, 17.444], [7.209, 6.572, 17.453], [-4.32, 6.067, 17.738], [2.233, 3.488, 17.751], [0.055, 2.988, 17.763], [-2.138, 6.596, 17.783], [4.409, 4.011, 17.754], [0.043, 7.101, 17.754], [-2.142, 10.71, 17.754], [2.232, 7.627, 17.769], [0.047, 11.227, 17.741], [4.421, 8.141, 17.76], [-6.508, 5.56, 17.727], [-2.128, 2.461, 17.769], [-2.886, 5.145, 19.183], [-5.069, 8.749, 19.194], [1.496, 2.06, 19.212], [-0.698, 5.658, 19.19], [-2.889, 9.268, 19.2], [1.482, 6.175, 19.18], [-0.695, 9.783, 19.195], [3.674, 6.696, 19.189], [1.489, 10.3, 19.173], [5.864, 7.205, 19.192], [-5.066, 4.632, 19.178], [-0.696, 1.546, 19.198], [-3.496, 7.216, 19.475], [3.064, 4.642, 19.459], [0.873, 4.127, 19.457], [-1.309, 7.739, 19.478], [5.242, 5.161, 19.461], [0.883, 8.256, 19.479], [7.436, 5.673, 19.458], [3.065, 8.766, 19.467], [-7.859, 6.189, 19.462], [-3.486, 3.098, 19.475], [-5.677, 6.702, 19.461], [-1.306, 3.612, 19.481], [-2.055, 6.296, 20.91], [4.502, 3.722, 20.908], [2.318, 3.207, 20.924], [0.133, 6.81, 20.913], [-2.053, 10.416, 20.905], [2.324, 7.327, 20.902], [0.132, 10.933, 20.903], [4.499, 7.843, 20.912], [-6.421, 5.273, 20.91], [-2.045, 2.178, 20.933], [-4.238, 5.78, 20.909], [0.134, 2.689, 20.92], [-2.662, 8.372, 21.211], [3.894, 5.791, 21.18], [1.705, 5.281, 21.172], [-0.482, 8.883, 21.194], [6.081, 6.308, 21.19], [1.715, 9.399, 21.191], [-0.472, 0.644, 21.198], [-4.848, 3.736, 21.189], [-7.028, 7.342, 21.201], [-2.666, 4.245, 21.175], [-4.847, 7.853, 21.196], [-0.475, 4.763, 21.185], [-1.224, 7.444, 22.639], [5.327, 4.862, 22.607], [3.144, 4.347, 22.603], [0.961, 7.95, 22.614], [7.525, 5.381, 22.622], [3.147, 8.48, 22.631], [-7.772, 5.89, 22.612], [-3.403, 2.812, 22.643], [-5.591, 6.423, 22.647], [-1.22, 3.317, 22.632], [-3.404, 6.925, 22.63], [0.964, 3.844, 22.628], [-1.819, 9.518, 22.93], [4.73, 6.942, 22.916], [2.543, 6.423, 22.904], [0.361, 10.035, 22.918], [-1.821, 1.278, 22.931], [-6.183, 4.37, 22.912], [0.365, 1.793, 22.948], [-4.008, 4.881, 22.895], [2.545, 2.319, 22.947], [-1.836, 5.394, 22.913], [-4.021, 9.008, 22.95], [0.354, 5.905, 22.9]]}}, {"contact_face": "(0001)", "contact_strains_percent": [-1.1, -5.4], "area_angstrom2": 108.0, "formula": "Al48Be234Sb48", "electron_barrier_eV": 0.85, "hole_barrier_eV": 0.73, "interface_energy_J_per_m2": 1.53, "k_mesh": [4, 2, 1], "largest_force_eV_per_angstrom": 0.057, "relaxation_settled": true, "thickest_mixed_layer_angstrom": 0.0, "contact_atoms": 234, "contact_atoms_over_3.6_angstrom_from_the_semiconductors": 182, "structure_from_the_learned_potential": {"lattice_angstrom": [[4.37, 6.18, 0.0], [-13.11, 6.18, 0.0], [-1.65, -0.771, 42.738]], "species": ["Be", "Be", "Be", "Be", "Be", "Be", "Be", "Be", "Be", "Be", "Be", "Be", "Be", "Be", "Be", "Be", "Be", "Be", "Be", "Be", "Be", "Be", "Be", "Be", "Be", "Be", "Be", "Be", "Be", "Be", "Be", "Be", "Be", "Be", "Be", "Be", "Be", "Be", "Be", "Be", "Be", "Be", "Be", "Be", "Be", "Be", "Be", "Be", "Be", "Be", "Be", "Be", "Al", "Al", "Al", "Al", "Sb", "Sb", "Sb", "Sb", "Sb", "Sb", "Sb", "Al", "Sb", "Al", "Al", "Al", "Al", "Al", "Sb", "Sb", "Al", "Sb", "Al", "Sb", "Al", "Al", "Al", "Al", "Sb", "Sb", "Sb", "Sb", "Al", "Al", "Al", "Al", "Sb", "Sb", "Sb", "Sb", "Al", "Al", "Al", "Al", "Sb", "Sb", "Sb", "Sb", "Al", "Al", "Al", "Al", "Sb", "Sb", "Sb", "Sb", "Al", "Al", "Al", "Al", "Sb", "Sb", "Sb", "Sb", "Al", "Al", "Al", "Al", "Sb", "Sb", "Sb", "Sb", "Sb", "Al", "Sb", "Sb", "Al", "Sb", "Al", "Al", "Al", "Al", "Al", "Sb", "Al", "Sb", "Sb", "Sb", "Sb", "Sb", "Sb", "Sb", "Al", "Al", "Al", "Al", "Be", "Be", "Be", "Be", "Be", "Be", "Be", "Be", "Be", "Be", "Be", "Be", "Be", "Be", "Be", "Be", "Be", "Be", "Be", "Be", "Be", "Be", "Be", "Be", "Be", "Be", "Be", "Be", "Be", "Be", "Be", "Be", "Be", "Be", "Be", "Be", "Be", "Be", "Be", "Be", "Be", "Be", "Be", "Be", "Be", "Be", "Be", "Be", "Be", "Be", "Be", "Be", "Be", "Be", "Be", "Be", "Be", "Be", "Be", "Be", "Be", "Be", "Be", "Be", "Be", "Be", "Be", "Be", "Be", "Be", "Be", "Be", "Be", "Be", "Be", "Be", "Be", "Be", "Be", "Be", "Be", "Be", "Be", "Be", "Be", "Be", "Be", "Be", "Be", "Be", "Be", "Be", "Be", "Be", "Be", "Be", "Be", "Be", "Be", "Be", "Be", "Be", "Be", "Be", "Be", "Be", "Be", "Be", "Be", "Be", "Be", "Be", "Be", "Be", "Be", "Be", "Be", "Be", "Be", "Be", "Be", "Be", "Be", "Be", "Be", "Be", "Be", "Be", "Be", "Be", "Be", "Be", "Be", "Be", "Be", "Be", "Be", "Be", "Be", "Be", "Be", "Be", "Be", "Be", "Be", "Be", "Be", "Be", "Be", "Be", "Be", "Be", "Be", "Be", "Be", "Be", "Be", "Be", "Be", "Be", "Be", "Be", "Be", "Be", "Be", "Be", "Be", "Be", "Be", "Be", "Be", "Be", "Be", "Be", "Be", "Be", "Be", "Be", "Be", "Be", "Be", "Be"], "cartesian_positions_angstrom": [[-9.514, 6.553, -16.06], [-7.674, 5.355, -16.044], [-11.529, 5.594, -16.051], [-0.263, 0.61, -16.041], [-5.326, 10.59, -16.045], [-9.19, 10.827, -16.03], [-3.822, 5.111, -16.014], [-9.361, 8.696, -16.024], [0.049, 4.875, -16.009], [-5.836, 4.171, -16.013], [0.229, 7.025, -16.002], [-7.348, 9.643, -16.014], [2.087, 5.833, -16.005], [-3.476, 9.41, -16.004], [-7.503, 7.501, -16.009], [-3.648, 7.263, -15.988], [-3.978, 2.988, -15.983], [-5.66, 6.31, -15.993], [-5.492, 8.456, -15.989], [-0.113, 2.748, -15.984], [-11.368, 7.743, -15.983], [1.892, 3.698, -15.979], [-1.973, 3.93, -15.97], [-1.795, 6.067, -15.969], [-1.624, 8.218, -15.964], [-2.118, 1.799, -15.958], [-8.398, 11.813, -14.329], [-8.939, 5.408, -14.312], [0.831, 5.87, -14.286], [-8.774, 7.568, -14.291], [-5.092, 5.174, -14.22], [-3.088, 6.121, -14.208], [-10.736, 6.569, -14.219], [-6.579, 10.649, -14.22], [-1.188, 4.94, -14.172], [2.901, 6.822, -14.175], [-4.744, 9.486, -14.181], [2.697, 4.713, -14.173], [-2.928, 8.302, -14.158], [-6.977, 6.355, -14.171], [-6.774, 8.534, -14.164], [-7.113, 4.248, -14.173], [-8.596, 9.715, -14.177], [-1.029, 7.08, -14.143], [-3.409, 1.865, -14.143], [0.511, 1.616, -14.156], [-4.944, 7.326, -14.146], [-5.255, 3.067, -14.132], [-10.593, 8.769, -14.116], [0.648, 3.782, -14.112], [-3.246, 4.02, -14.103], [-1.362, 2.818, -14.064], [4.248, 6.093, -12.108], [-8.729, 6.114, -12.109], [0.011, 6.039, -12.08], [-4.245, 5.97, -12.036], [-2.138, 7.654, -11.861], [-6.422, 7.609, -11.862], [-2.253, 1.566, -11.865], [-11.009, 7.683, -11.859], [-8.752, 10.788, -9.891], [-8.734, 4.63, -9.889], [0.008, 4.633, -9.819], [-6.546, 9.309, -9.803], [-4.352, 4.599, -9.78], [-6.548, 3.134, -9.777], [2.174, 3.12, -9.747], [-2.162, 3.131, -9.714], [-8.729, 12.323, -7.669], [-8.734, 6.16, -7.666], [-6.564, 7.727, -7.656], [-2.187, 7.722, -7.646], [-0.003, 6.188, -7.634], [-10.922, 7.692, -7.634], [-4.378, 6.199, -7.626], [-2.165, 1.506, -7.623], [-6.555, 9.27, -5.463], [-6.555, 3.09, -5.463], [-10.925, 9.27, -5.463], [-2.185, 3.09, -5.463], [-8.74, 4.635, -5.463], [-4.37, 4.635, -5.463], [-8.74, 10.816, -5.463], [0.0, 4.635, -5.463], [-8.74, 6.18, -3.278], [-4.37, 6.18, -3.278], [0.0, 0.0, -3.278], [0.0, 6.18, -3.278], [-6.555, 7.725, -3.278], [-2.185, 7.725, -3.278], [-10.925, 7.725, -3.278], [-2.185, 1.545, -3.278], [-6.555, 9.27, -1.092], [-6.555, 3.09, -1.092], [-10.925, 9.27, -1.092], [-2.185, 3.09, -1.092], [-8.74, 4.635, -1.092], [-4.37, 4.635, -1.092], [-8.74, 10.816, -1.092], [0.0, 4.635, -1.092], [-8.74, 6.18, 1.092], [-4.37, 6.18, 1.092], [0.0, 0.0, 1.092], [0.0, 6.18, 1.092], [-6.555, 7.725, 1.092], [-2.185, 7.725, 1.092], [-10.925, 7.725, 1.092], [-2.185, 1.545, 1.092], [-6.555, 9.27, 3.278], [-6.555, 3.09, 3.278], [2.185, 3.09, 3.278], [-2.185, 3.09, 3.278], [-8.74, 4.635, 3.278], [-4.37, 4.635, 3.278], [-8.74, 10.816, 3.278], [0.0, 4.635, 3.278], [-8.74, 6.18, 5.463], [-4.37, 6.18, 5.463], [0.0, 0.0, 5.463], [0.0, 6.18, 5.463], [-6.555, 7.725, 5.463], [-2.185, 7.725, 5.463], [-10.925, 7.725, 5.463], [-2.185, 1.545, 5.463], [-8.733, 10.777, 7.626], [-2.201, 3.113, 7.622], [-8.752, 4.607, 7.639], [-0.005, 4.628, 7.642], [2.175, 3.088, 7.64], [-4.391, 4.635, 7.656], [-2.194, 9.255, 7.659], [-6.556, 9.233, 7.669], [0.001, 0.041, 9.717], [-8.77, 6.208, 9.757], [0.002, 6.235, 9.757], [-2.178, 1.526, 9.784], [-4.377, 6.213, 9.803], [-10.939, 7.722, 9.837], [-2.194, 7.711, 9.871], [-6.582, 7.695, 9.892], [-8.82, 4.565, 11.856], [-8.845, 10.827, 11.865], [-4.268, 4.515, 11.874], [0.007, 4.613, 11.872], [-2.078, 2.892, 12.05], [-2.176, 9.165, 12.103], [-10.976, 9.143, 12.096], [-6.696, 9.171, 12.117], [-12.407, 5.856, 14.068], [-1.186, 0.873, 14.095], [1.172, 6.096, 14.107], [-10.402, 6.816, 14.12], [-8.539, 5.625, 14.129], [-2.881, 4.178, 14.142], [3.029, 4.89, 14.137], [-0.69, 7.284, 14.16], [1.04, 3.926, 14.156], [-0.875, 5.15, 14.169], [-4.92, 3.212, 14.174], [-4.723, 5.391, 14.176], [-2.688, 6.342, 14.178], [-6.539, 6.571, 14.182], [0.876, 1.797, 14.171], [-8.145, 9.85, 14.18], [-8.359, 7.746, 14.187], [-6.174, 10.832, 14.188], [-4.526, 7.506, 14.22], [-3.029, 2.025, 14.213], [-4.327, 9.604, 14.225], [-1.022, 2.969, 14.239], [-6.724, 4.42, 14.279], [-2.516, 8.445, 14.306], [-10.216, 8.903, 14.301], [-6.344, 8.67, 14.34], [-8.804, 11.014, 15.961], [0.432, 5.072, 15.968], [0.08, 0.785, 15.969], [0.263, 2.922, 15.979], [-3.436, 5.309, 15.99], [-3.606, 3.162, 15.988], [-9.162, 6.734, 15.988], [-9.314, 4.597, 15.992], [2.447, 6.019, 15.982], [-11.169, 5.784, 15.994], [-1.593, 4.116, 15.998], [-1.42, 6.264, 16.008], [-5.449, 4.354, 16.015], [-5.291, 6.498, 16.021], [0.588, 7.204, 16.01], [-7.304, 5.55, 16.024], [-8.966, 8.868, 16.017], [2.287, 3.88, 16.011], [-11.005, 7.912, 16.016], [-1.769, 1.962, 16.018], [-7.134, 7.682, 16.041], [-3.272, 7.444, 16.049], [-1.251, 8.388, 16.047], [-3.09, 9.588, 16.057], [-5.105, 8.629, 16.058], [-6.95, 9.826, 16.05], [-4.853, 3.221, 17.803], [-3.007, 2.031, 17.81], [-2.835, 4.171, 17.792], [-2.667, 6.309, 17.811], [-1.158, 0.844, 17.791], [-0.989, 2.98, 17.801], [-0.815, 5.12, 17.791], [-0.652, 7.259, 17.814], [-8.049, 12.018, 17.78], [0.858, 1.793, 17.8], [1.027, 3.933, 17.783], [1.198, 6.072, 17.787], [-6.198, 10.832, 17.805], [-10.403, 6.789, 17.8], [-10.237, 8.922, 17.812], [3.049, 4.886, 17.785], [-4.352, 9.644, 17.812], [-8.552, 5.602, 17.796], [-8.386, 7.737, 17.814], [-8.22, 9.88, 17.795], [-2.502, 8.45, 17.833], [-6.699, 4.414, 17.823], [-6.534, 6.552, 17.822], [-6.372, 8.688, 17.832], [-4.682, 5.363, 17.802], [-4.518, 7.499, 17.832], [-1.252, 8.393, 19.599], [0.596, 7.204, 19.592], [-3.606, 3.164, 19.588], [-3.439, 5.303, 19.591], [2.442, 6.018, 19.578], [-1.758, 1.976, 19.59], [-1.591, 4.116, 19.582], [-1.421, 6.253, 19.592], [-8.82, 11.011, 19.572], [0.088, 0.788, 19.578], [0.258, 2.928, 19.581], [0.426, 5.067, 19.578], [-6.971, 9.821, 19.591], [-11.175, 5.782, 19.58], [-11.005, 7.92, 19.588], [2.273, 3.879, 19.58], [-5.12, 8.631, 19.602], [-9.324, 4.592, 19.584], [-9.157, 6.73, 19.586], [-8.988, 8.871, 19.588], [-3.269, 7.441, 19.605], [-3.103, 9.582, 19.601], [-7.308, 5.542, 19.596], [-7.138, 7.681, 19.6], [-5.455, 4.353, 19.593], [-5.288, 6.49, 19.599], [-4.856, 3.22, 21.376], [-3.008, 2.031, 21.376], [-2.839, 4.17, 21.372], [-2.67, 6.31, 21.38], [-1.16, 0.844, 21.367], [-0.992, 2.983, 21.37], [-0.823, 5.121, 21.368], [-0.653, 7.26, 21.379], [-8.052, 12.018, 21.362], [0.856, 1.795, 21.367], [1.024, 3.934, 21.363], [1.194, 6.073, 21.369], [-6.201, 10.829, 21.365], [-10.404, 6.788, 21.365], [-10.237, 8.927, 21.366], [3.042, 4.886, 21.359], [-4.352, 9.64, 21.373], [-8.554, 5.599, 21.372], [-8.387, 7.738, 21.372], [-8.22, 9.879, 21.362], [-2.502, 8.449, 21.383], [-6.704, 4.409, 21.378], [-6.536, 6.549, 21.38], [-6.37, 8.689, 21.376], [-4.687, 5.36, 21.377], [-4.519, 7.499, 21.383], [-1.256, 8.393, 23.164], [0.592, 7.206, 23.166], [-3.61, 3.163, 23.162], [-3.44, 5.303, 23.163], [2.439, 6.018, 23.146], [-1.764, 1.978, 23.159], [-1.593, 4.115, 23.15], [-1.425, 6.255, 23.161], [-8.822, 11.009, 23.138], [0.086, 0.789, 23.154], [0.254, 2.927, 23.153], [0.423, 5.067, 23.151], [-6.971, 9.818, 23.141], [-11.176, 5.778, 23.14], [-11.01, 7.92, 23.145], [2.272, 3.878, 23.14], [-5.122, 8.629, 23.156], [-9.324, 4.589, 23.146], [-9.157, 6.73, 23.151], [-8.99, 8.868, 23.146], [-3.273, 7.442, 23.168], [-3.103, 9.579, 23.155], [-7.306, 5.54, 23.159], [-7.141, 7.68, 23.157], [-5.457, 4.351, 23.156], [-5.29, 6.491, 23.165], [-4.859, 3.219, 24.951], [-3.01, 2.032, 24.961], [-2.842, 4.168, 24.941], [-2.673, 6.308, 24.961], [-1.16, 0.847, 24.939], [-0.995, 2.983, 24.943], [-0.827, 5.116, 24.931], [-0.652, 7.26, 24.956], [-8.056, 12.02, 24.929], [0.854, 1.797, 24.946], [1.022, 3.932, 24.929], [1.189, 6.074, 24.947], [-6.205, 10.826, 24.91], [-10.402, 6.79, 24.917], [-10.237, 8.928, 24.922], [3.036, 4.882, 24.911], [-4.354, 9.635, 24.928], [-8.556, 5.598, 24.94], [-8.386, 7.739, 24.944], [-8.221, 9.875, 24.912], [-2.503, 8.447, 24.953], [-6.708, 4.407, 24.933], [-6.536, 6.548, 24.952], [-6.369, 8.686, 24.933], [-4.689, 5.356, 24.946], [-4.517, 7.497, 24.955]]}, "structure_relaxed_in_r2scan": {"lattice_angstrom": [[4.37, 6.18, 0.0], [-13.11, 6.18, 0.0], [-1.642, -0.764, 42.775]], "species": ["Be", "Be", "Be", "Be", "Be", "Be", "Be", "Be", "Be", "Be", "Be", "Be", "Be", "Be", "Be", "Be", "Be", "Be", "Be", "Be", "Be", "Be", "Be", "Be", "Be", "Be", "Be", "Be", "Be", "Be", "Be", "Be", "Be", "Be", "Be", "Be", "Be", "Be", "Be", "Be", "Be", "Be", "Be", "Be", "Be", "Be", "Be", "Be", "Be", "Be", "Be", "Be", "Al", "Al", "Al", "Al", "Sb", "Sb", "Sb", "Sb", "Sb", "Sb", "Sb", "Al", "Sb", "Al", "Al", "Al", "Al", "Al", "Sb", "Sb", "Al", "Sb", "Al", "Sb", "Al", "Al", "Al", "Al", "Sb", "Sb", "Sb", "Sb", "Al", "Al", "Al", "Al", "Sb", "Sb", "Sb", "Sb", "Al", "Al", "Al", "Al", "Sb", "Sb", "Sb", "Sb", "Al", "Al", "Al", "Al", "Sb", "Sb", "Sb", "Sb", "Al", "Al", "Al", "Al", "Sb", "Sb", "Sb", "Sb", "Al", "Al", "Al", "Al", "Sb", "Sb", "Sb", "Sb", "Sb", "Al", "Sb", "Sb", "Al", "Sb", "Al", "Al", "Al", "Al", "Al", "Sb", "Al", "Sb", "Sb", "Sb", "Sb", "Sb", "Sb", "Sb", "Al", "Al", "Al", "Al", "Be", "Be", "Be", "Be", "Be", "Be", "Be", "Be", "Be", "Be", "Be", "Be", "Be", "Be", "Be", "Be", "Be", "Be", "Be", "Be", "Be", "Be", "Be", "Be", "Be", "Be", "Be", "Be", "Be", "Be", "Be", "Be", "Be", "Be", "Be", "Be", "Be", "Be", "Be", "Be", "Be", "Be", "Be", "Be", "Be", "Be", "Be", "Be", "Be", "Be", "Be", "Be", "Be", "Be", "Be", "Be", "Be", "Be", "Be", "Be", "Be", "Be", "Be", "Be", "Be", "Be", "Be", "Be", "Be", "Be", "Be", "Be", "Be", "Be", "Be", "Be", "Be", "Be", "Be", "Be", "Be", "Be", "Be", "Be", "Be", "Be", "Be", "Be", "Be", "Be", "Be", "Be", "Be", "Be", "Be", "Be", "Be", "Be", "Be", "Be", "Be", "Be", "Be", "Be", "Be", "Be", "Be", "Be", "Be", "Be", "Be", "Be", "Be", "Be", "Be", "Be", "Be", "Be", "Be", "Be", "Be", "Be", "Be", "Be", "Be", "Be", "Be", "Be", "Be", "Be", "Be", "Be", "Be", "Be", "Be", "Be", "Be", "Be", "Be", "Be", "Be", "Be", "Be", "Be", "Be", "Be", "Be", "Be", "Be", "Be", "Be", "Be", "Be", "Be", "Be", "Be", "Be", "Be", "Be", "Be", "Be", "Be", "Be", "Be", "Be", "Be", "Be", "Be", "Be", "Be", "Be", "Be", "Be", "Be", "Be", "Be", "Be", "Be", "Be", "Be", "Be", "Be"], "cartesian_positions_angstrom": [[-9.513, 6.553, -16.064], [-7.668, 5.351, -16.047], [-11.528, 5.587, -16.052], [-0.265, 0.608, -16.04], [-5.332, 10.584, -16.04], [-9.194, 10.818, -16.026], [-3.819, 5.107, -16.008], [-9.357, 8.688, -16.025], [0.044, 4.867, -16.004], [-5.836, 4.162, -16.009], [0.227, 7.018, -16.0], [-7.352, 9.64, -16.006], [2.088, 5.822, -16.01], [-3.48, 9.407, -15.992], [-7.506, 7.492, -16.02], [-3.649, 7.255, -15.989], [-3.978, 2.981, -15.963], [-5.664, 6.304, -15.991], [-5.489, 8.455, -15.986], [-0.112, 2.74, -15.973], [-11.366, 7.732, -15.99], [1.892, 3.694, -15.967], [-1.973, 3.923, -15.964], [-1.8, 6.057, -15.973], [-1.621, 8.213, -15.958], [-2.119, 1.788, -15.952], [-8.385, 11.812, -14.32], [-8.934, 5.412, -14.309], [0.844, 5.87, -14.28], [-8.762, 7.577, -14.316], [-5.102, 5.176, -14.204], [-3.084, 6.126, -14.209], [-10.721, 6.57, -14.222], [-6.579, 10.65, -14.204], [-1.198, 4.939, -14.149], [2.915, 6.819, -14.178], [-4.743, 9.489, -14.171], [2.691, 4.711, -14.159], [-2.942, 8.3, -14.13], [-6.972, 6.359, -14.191], [-6.78, 8.536, -14.146], [-7.106, 4.25, -14.169], [-8.596, 9.709, -14.167], [-1.023, 7.077, -14.156], [-3.41, 1.858, -14.114], [0.521, 1.617, -14.174], [-4.943, 7.329, -14.174], [-5.246, 3.072, -14.117], [-10.574, 8.77, -14.107], [0.654, 3.776, -14.097], [-3.236, 4.018, -14.096], [-1.344, 2.823, -14.068], [4.268, 6.1, -12.123], [-8.739, 6.117, -12.142], [0.027, 6.063, -12.099], [-4.25, 5.984, -12.06], [-2.124, 7.607, -11.805], [-6.421, 7.566, -11.808], [-2.241, 1.518, -11.798], [-11.01, 7.648, -11.804], [-8.739, 10.795, -9.878], [-8.73, 4.651, -9.875], [0.014, 4.641, -9.82], [-6.532, 9.325, -9.798], [-4.353, 4.607, -9.782], [-6.55, 3.15, -9.766], [2.184, 3.141, -9.738], [-2.156, 3.155, -9.706], [-8.728, 12.33, -7.678], [-8.729, 6.17, -7.67], [-6.557, 7.733, -7.647], [-2.185, 7.724, -7.635], [-0.0, 6.188, -7.65], [-10.92, 7.699, -7.626], [-4.374, 6.196, -7.643], [-2.166, 1.514, -7.616], [-6.555, 9.27, -5.463], [-6.555, 3.09, -5.463], [-10.925, 9.27, -5.463], [-2.185, 3.09, -5.463], [-8.74, 4.635, -5.463], [-4.37, 4.635, -5.463], [-8.74, 10.816, -5.463], [0.0, 4.635, -5.463], [-8.74, 6.18, -3.278], [-4.37, 6.18, -3.278], [0.0, 0.0, -3.278], [0.0, 6.18, -3.278], [-6.555, 7.725, -3.278], [-2.185, 7.725, -3.278], [-10.925, 7.725, -3.278], [-2.185, 1.545, -3.278], [-6.555, 9.27, -1.092], [-6.555, 3.09, -1.092], [-10.925, 9.27, -1.092], [-2.185, 3.09, -1.092], [-8.74, 4.635, -1.092], [-4.37, 4.635, -1.092], [-8.74, 10.816, -1.092], [0.0, 4.635, -1.092], [-8.74, 6.18, 1.092], [-4.37, 6.18, 1.092], [0.0, 0.0, 1.092], [0.0, 6.18, 1.092], [-6.555, 7.725, 1.092], [-2.185, 7.725, 1.092], [-10.925, 7.725, 1.092], [-2.185, 1.545, 1.092], [-6.555, 9.27, 3.278], [-6.555, 3.09, 3.278], [2.185, 3.09, 3.278], [-2.185, 3.09, 3.278], [-8.74, 4.635, 3.278], [-4.37, 4.635, 3.278], [-8.74, 10.816, 3.278], [0.0, 4.635, 3.278], [-8.74, 6.18, 5.463], [-4.37, 6.18, 5.463], [0.0, 0.0, 5.463], [0.0, 6.18, 5.463], [-6.555, 7.725, 5.463], [-2.185, 7.725, 5.463], [-10.925, 7.725, 5.463], [-2.185, 1.545, 5.463], [-8.734, 10.779, 7.616], [-2.202, 3.105, 7.642], [-8.749, 4.61, 7.628], [-0.01, 4.627, 7.632], [2.174, 3.09, 7.653], [-4.386, 4.641, 7.646], [-2.189, 9.262, 7.667], [-6.554, 9.236, 7.68], [0.003, 0.052, 9.71], [-8.762, 6.218, 9.752], [-0.012, 6.233, 9.76], [-2.189, 1.509, 9.775], [-4.37, 6.223, 9.803], [-10.935, 7.716, 9.82], [-2.197, 7.722, 9.856], [-6.577, 7.696, 9.878], [-8.834, 4.515, 11.795], [-8.859, 10.758, 11.79], [-4.273, 4.443, 11.796], [0.002, 4.506, 11.792], [-2.104, 2.877, 12.056], [-2.196, 9.167, 12.124], [-10.968, 9.13, 12.097], [-6.695, 9.172, 12.123], [-12.392, 5.86, 14.062], [-1.174, 0.876, 14.079], [1.183, 6.109, 14.108], [-10.398, 6.814, 14.093], [-8.526, 5.626, 14.106], [-2.885, 4.184, 14.146], [3.033, 4.892, 14.103], [-0.677, 7.288, 14.151], [1.045, 3.93, 14.145], [-0.882, 5.154, 14.113], [-4.92, 3.219, 14.181], [-4.732, 5.391, 14.135], [-2.687, 6.347, 14.164], [-6.54, 6.567, 14.161], [0.862, 1.798, 14.139], [-8.132, 9.852, 14.166], [-8.364, 7.746, 14.155], [-6.161, 10.836, 14.184], [-4.524, 7.505, 14.193], [-3.044, 2.031, 14.188], [-4.312, 9.605, 14.22], [-1.014, 2.981, 14.216], [-6.71, 4.428, 14.294], [-2.516, 8.447, 14.289], [-10.2, 8.906, 14.278], [-6.329, 8.669, 14.318], [-8.802, 11.005, 15.943], [0.434, 5.068, 15.946], [0.084, 0.784, 15.952], [0.259, 2.913, 15.966], [-3.431, 5.311, 15.98], [-3.61, 3.158, 15.976], [-9.161, 6.733, 15.959], [-9.31, 4.585, 15.982], [2.449, 6.019, 15.95], [-11.165, 5.778, 15.967], [-1.594, 4.112, 15.976], [-1.423, 6.265, 15.982], [-5.449, 4.347, 16.007], [-5.293, 6.498, 15.997], [0.591, 7.2, 16.0], [-7.298, 5.543, 16.008], [-8.963, 8.859, 16.003], [2.286, 3.878, 15.987], [-11.009, 7.905, 15.992], [-1.765, 1.964, 15.997], [-7.139, 7.674, 16.018], [-3.275, 7.439, 16.033], [-1.242, 8.389, 16.033], [-3.086, 9.588, 16.042], [-5.1, 8.622, 16.046], [-6.949, 9.826, 16.03], [-4.856, 3.225, 17.792], [-3.016, 2.034, 17.799], [-2.839, 4.174, 17.774], [-2.672, 6.316, 17.801], [-1.164, 0.849, 17.771], [-0.992, 2.987, 17.786], [-0.829, 5.125, 17.764], [-0.656, 7.265, 17.806], [-8.055, 12.024, 17.762], [0.846, 1.798, 17.789], [1.02, 3.933, 17.762], [1.193, 6.079, 17.774], [-6.209, 10.836, 17.784], [-10.41, 6.794, 17.775], [-10.243, 8.928, 17.792], [3.031, 4.889, 17.762], [-4.354, 9.642, 17.792], [-8.559, 5.608, 17.776], [-8.397, 7.743, 17.806], [-8.228, 9.878, 17.771], [-2.507, 8.451, 17.82], [-6.706, 4.418, 17.811], [-6.541, 6.557, 17.806], [-6.378, 8.691, 17.815], [-4.694, 5.367, 17.78], [-4.524, 7.503, 17.828], [-1.245, 8.388, 19.6], [0.599, 7.203, 19.597], [-3.601, 3.16, 19.582], [-3.432, 5.3, 19.587], [2.448, 6.014, 19.572], [-1.753, 1.972, 19.584], [-1.585, 4.112, 19.578], [-1.416, 6.252, 19.587], [-8.818, 11.005, 19.564], [0.091, 0.788, 19.577], [0.263, 2.922, 19.577], [0.432, 5.062, 19.568], [-6.966, 9.821, 19.585], [-11.168, 5.777, 19.575], [-11.002, 7.916, 19.579], [2.279, 3.877, 19.574], [-5.114, 8.626, 19.6], [-9.321, 4.585, 19.58], [-9.154, 6.73, 19.579], [-8.982, 8.865, 19.583], [-3.267, 7.44, 19.608], [-3.097, 9.58, 19.595], [-7.299, 5.537, 19.596], [-7.137, 7.68, 19.596], [-5.452, 4.347, 19.593], [-5.284, 6.49, 19.596], [-4.861, 3.225, 21.385], [-3.014, 2.037, 21.39], [-2.844, 4.176, 21.375], [-2.676, 6.316, 21.396], [-1.168, 0.851, 21.374], [-0.997, 2.988, 21.38], [-0.831, 5.127, 21.371], [-0.661, 7.267, 21.397], [-8.057, 12.022, 21.372], [0.851, 1.801, 21.382], [1.019, 3.939, 21.361], [1.188, 6.078, 21.382], [-6.208, 10.834, 21.37], [-10.411, 6.795, 21.368], [-10.242, 8.932, 21.372], [3.033, 4.891, 21.363], [-4.355, 9.643, 21.373], [-8.561, 5.603, 21.377], [-8.394, 7.744, 21.389], [-8.224, 9.882, 21.36], [-2.507, 8.455, 21.394], [-6.71, 4.415, 21.385], [-6.542, 6.556, 21.392], [-6.375, 8.695, 21.384], [-4.695, 5.364, 21.381], [-4.526, 7.504, 21.403], [-1.248, 8.39, 23.19], [0.596, 7.205, 23.195], [-3.605, 3.162, 23.182], [-3.434, 5.299, 23.185], [2.446, 6.017, 23.166], [-1.756, 1.974, 23.18], [-1.589, 4.113, 23.174], [-1.417, 6.253, 23.181], [-8.816, 11.005, 23.154], [0.09, 0.788, 23.176], [0.258, 2.926, 23.177], [0.43, 5.063, 23.167], [-6.965, 9.819, 23.161], [-11.167, 5.778, 23.159], [-11.0, 7.916, 23.163], [2.275, 3.877, 23.162], [-5.114, 8.628, 23.18], [-9.316, 4.586, 23.163], [-9.153, 6.728, 23.168], [-8.984, 8.867, 23.166], [-3.265, 7.441, 23.197], [-3.097, 9.58, 23.174], [-7.299, 5.538, 23.184], [-7.132, 7.68, 23.181], [-5.45, 4.348, 23.18], [-5.283, 6.489, 23.186], [-4.862, 3.226, 24.988], [-3.013, 2.041, 25.002], [-2.85, 4.175, 24.973], [-2.677, 6.312, 24.998], [-1.171, 0.854, 24.975], [-0.997, 2.989, 24.985], [-0.832, 5.125, 24.965], [-0.666, 7.267, 25.0], [-8.056, 12.022, 24.965], [0.853, 1.807, 24.986], [1.016, 3.94, 24.955], [1.184, 6.076, 24.984], [-6.208, 10.832, 24.942], [-10.409, 6.8, 24.944], [-10.241, 8.935, 24.956], [3.032, 4.89, 24.945], [-4.354, 9.644, 24.955], [-8.556, 5.603, 24.971], [-8.392, 7.748, 24.985], [-8.224, 9.883, 24.936], [-2.504, 8.457, 24.992], [-6.713, 4.414, 24.968], [-6.539, 6.555, 24.988], [-6.371, 8.696, 24.969], [-4.691, 5.364, 24.979], [-4.525, 7.504, 25.002]]}}], "run_times": ["structure search with the learned potential PET-MAD, 7 runs (208 to 330 atoms): 1,091 to 2,875 s each on 16 vCPUs (AMD EPYC, Intel Xeon).", "r²SCAN relaxation in our DFT code, 4 runs (208 to 330 atoms): 182 to 417 s each on 16 vCPUs (AMD EPYC, Intel Xeon).", "r²SCAN single point in our DFT code (208 atoms): 1,171 s on 16 vCPUs (AMD EPYC).", "r²SCAN single point in our DFT code, 3 runs (288 to 330 atoms): 148 to 282 s each on 60 vCPUs (AMD EPYC, Intel Xeon)."]}